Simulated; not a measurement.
{"material": "Au in Mo at 750 K", "family": "solutes at the grain boundaries of liners, plugs and other chip metals", "design": {"metal": "Mo", "solute": "Au", "kelvin": 750}, "subject": "A solute's segregation to high-angle grain boundaries of a metal", "method": "The DFT code: r²SCAN with PAW at 420 eV and Gaussian smearing of 0.2 eV, extrapolated to none, with spin where the host is Co, and a starting spin on solutes that may keep one. One solute lies in a crystal of 96 to 128 atoms, or at one of three high-angle boundaries in a periodic bicrystal of 80 to 112. The learned potential PET-OMat (or PET-MAD, for Ti, and for O and F in Co, Mo and W) picks up to four sites at each, and DFT relaxes them. The boundaries' widths, the harmonic vibrations and the thermal expansion come from such a potential. White and Coghlan's isotherm combines the sites. Each energy is corrected, from DFT's stress, for the strain that the cell would release if the grain could swell or the boundary widen. The boundary's stiffness is the potential's.", "check_against_measurements": {"summary": "No usable free energy of one solute was found measured in any of these metals, so the checks are on others. On fourteen pairs in Cu, Ni, Al, Pt and Nb, the change between two solutes was 0.28 eV off, against 0.46 for predicting no change, and on ten in Fe it was 0.55 against 0.35, mostly since P and S were 1.1 and 0.7 eV too strong, with nearly every large change in the right direction. The measured values were about 0.6 of ours, so the error grows with the strength. Four pairs in hcp metals were checked, which is too few for a verdict. Ca and Y in Mg (−0.37 and −0.25 eV) were near the −0.32 and −0.27 that we derived from single boundaries' profiles (Mouhib 2024, whose own value from the peak is about −0.16, and Robson 2016). Co and Cr in Zr were too strong by 1.2 and 0.5 eV, against tracer diffusion's −0.07 and 0 (Corvalán Moya 2007), and the cause is unchecked. In an as-grown Ru film, which needn't be at equilibrium, one impurity that segregates in our calculation wasn't enriched at the boundaries (Wang and co-workers). Nothing checks the deepest site or the added volume, and the clean boundaries' energies, which the reports print, failed a check against hot metals, by threefold in W and Mo.", "properties": {"free energy of segregation to the boundaries": {"bar": "unchecked", "least_change_taken_as_resolved": "0.7 eV"}}, "failed": {"a clean boundary's energy": "an error in a change of 0.60 in the logarithm, against a bar of 0.30 and 0.50 for predicting no change"}}, "limits": "Three ordered boundaries stand for a polycrystal's. The sites fill independently, so solutes neither attract nor repel one another, beyond their own images 5 to 10 Å away. Whether the solute would dissolve or precipitate isn't tested. A site is set aside if the boundary rebuilds around it and stays so without the solute. In the small cell one grain can slide about 1 Å towards a solute. Such sites are kept, and their number is rough. A solute with no preference comes out near −0.05 eV, since the sites that are counted can make several monolayers. The boundaries in Ti, hcp Co and Au include twins or other boundaries of low energy, since some that are more general rebuild in the potential. r²SCAN in the DFT code gives hcp Co a fault of −75 mJ/m², against a measured 27 (Korner 1983), and magnetises Pd, which is held nonmagnetic here. The causes are unchecked. A solute with spin starts from one state in each cell, and no lower one is sought. In test cells of non-magnetic metals, of which only Cu's had a grain boundary, other starts lowered none by more than 0.13 eV, except Co in Au (0.7 eV). At the twist boundaries of Ti and hcp Co, the k-mesh lacks some of the cell's symmetry along its long axis, which the DFT code may warn of. The effect wasn't measured.", "values": [{"property": "volume that one dissolved atom adds", "value": 1.527, "unit": "Å³"}, {"property": "free energy of segregation to the boundaries", "value": -1.237, "unit": "eV"}, {"property": "segregation energy at the deepest site that was calculated", "value": -1.589, "unit": "eV"}], "free_energy_of_segregation_eV_by_kelvin": {"400": -1.389, "500": -1.345, "600": -1.302, "700": -1.258, "800": -1.216, "900": -1.176}, "report": "Mo is bcc here, with a = 3.151 Å and a bulk modulus of 271 GPa.\nIn the grain, Au (in place of one Mo, 14 neighbours at 2.80–3.11 Å and the next at 4.47) changes the volume by +1.53 Å³, or +10% of one Mo atom's. The learned potential PET-OMat relaxed that cell, and r²SCAN relaxed it further.\nThe energy to move one Au from the grain to each site, without vibrations, so that a negative one attracts it. The learned potential PET-OMat picked and first relaxed these sites, and r²SCAN in the DFT code relaxed them further wherever its forces asked for that. A site's number names a place in that clean boundary, and is the same for every solute in this metal. Its count can take in other sites that are nearly alike.\n  Σ3(111) tilt, clean 2.05 J/m² at 0 K:\n    -1.54 eV, counted as 5.8 sites/nm² (in place of one Mo, 0.0 Å from site 3, 14 neighbours at 2.83–3.28 Å and the next at 4.45)\n    -1.04 eV, counted as 11.6 sites/nm² (in place of one Mo, 0.1 Å from site 1, with like sites only 2.45 Å apart, 11 neighbours at 2.54–3.00 Å and the next at 4.07)\n    -0.75 eV, counted as 11.6 sites/nm² (in place of one Mo, 0.4 Å from site 2, 3 neighbours at 2.66–2.70 Å and the next at 2.89)\n  Σ5(310) tilt, clean 1.83 J/m² at 0 K:\n    -0.94 eV, counted as 6.4 sites/nm² (in place of one Mo, 0.2 Å from site 1, 14 neighbours at 2.66–3.39 Å and the next at 4.03)\n    -0.85 eV, counted as 12.7 sites/nm² (in place of one Mo, 0.1 Å from site 2, with like sites only 2.54 Å apart, 13 neighbours at 2.60–3.42 Å and the next at 4.01)\n    -0.64 eV, counted as 12.7 sites/nm² (in place of one Mo, 0.1 Å from site 3, 13 neighbours at 2.72–3.21 Å and the next at 4.05)\n  Σ5(210) tilt, clean 2.24 J/m² at 0 K:\n    -1.59 eV, counted as 4.5 sites/nm² (in place of one Mo, 0.2 Å from site 1, 12 neighbours at 2.62–3.18 Å and the next at 4.20)\n    -1.58 eV, counted as 4.5 sites/nm² (in place of one Mo, 0.2 Å from site 4, 12 neighbours at 2.60–3.25 Å and the next at 3.87)\n    -1.55 eV, counted as 4.5 sites/nm² (in place of one Mo, 0.2 Å from site 3, 12 neighbours at 2.60–3.31 Å and the next at 3.86)\nTo the three boundaries together, at 750 K and a quarter of a monolayer, the free energy of segregation is -1.24 eV. It would be -1.48 without the vibrations and thermal expansion, which are the learned potential's, on the structures that it relaxed.", "cells": [{"cell": "clean grain", "k_mesh": [6, 6, 6], "energy_eV": -635852.1504372944, "stress_GPa": [[0.0661, 0.0, -0.0], [0.0, 0.0661, 0.0], [-0.0, 0.0, 0.0661]], "total_site_moment_bohr_magnetons": 0.0, "start_made_by": "the ideal lattice", "start_angstrom": {"symbols": ["Mo", "Mo", "Mo", "Mo", "Mo", "Mo", "Mo", "Mo", "Mo", "Mo", "Mo", "Mo", "Mo", "Mo", "Mo", "Mo", "Mo", "Mo", "Mo", "Mo", "Mo", "Mo", "Mo", "Mo", "Mo", "Mo", "Mo", "Mo", "Mo", "Mo", "Mo", "Mo", "Mo", "Mo", "Mo", "Mo", "Mo", "Mo", "Mo", "Mo", "Mo", "Mo", "Mo", "Mo", "Mo", "Mo", "Mo", "Mo", "Mo", "Mo", "Mo", "Mo", "Mo", "Mo", "Mo", "Mo", "Mo", "Mo", "Mo", "Mo", "Mo", "Mo", "Mo", "Mo", "Mo", "Mo", "Mo", "Mo", "Mo", "Mo", "Mo", "Mo", "Mo", "Mo", "Mo", "Mo", "Mo", "Mo", "Mo", "Mo", "Mo", "Mo", "Mo", "Mo", "Mo", "Mo", "Mo", "Mo", "Mo", "Mo", "Mo", "Mo", "Mo", "Mo", "Mo", "Mo", "Mo", "Mo", "Mo", "Mo", "Mo", "Mo", "Mo", "Mo", "Mo", "Mo", "Mo", "Mo", "Mo", "Mo", "Mo", "Mo", "Mo", "Mo", "Mo", "Mo", "Mo", "Mo", "Mo", "Mo", "Mo", "Mo", "Mo", "Mo", "Mo", "Mo", "Mo", "Mo"], "cell": [[12.6044, 0.0, 0.0], [0.0, 12.6044, 0.0], [0.0, 0.0, 12.6044]], "positions": [[0.0, 0.0, 0.0], [1.57555, 1.57555, 1.57555], [0.0, 0.0, 3.1511], [1.57555, 1.57555, 4.72665], [0.0, 0.0, 6.3022], [1.57555, 1.57555, 7.87775], [0.0, 0.0, 9.4533], [1.57555, 1.57555, 11.02885], [0.0, 3.1511, 0.0], [1.57555, 4.72665, 1.57555], [0.0, 3.1511, 3.1511], [1.57555, 4.72665, 4.72665], [0.0, 3.1511, 6.3022], [1.57555, 4.72665, 7.87775], [0.0, 3.1511, 9.4533], [1.57555, 4.72665, 11.02885], [0.0, 6.3022, 0.0], [1.57555, 7.87775, 1.57555], [0.0, 6.3022, 3.1511], [1.57555, 7.87775, 4.72665], [0.0, 6.3022, 6.3022], [1.57555, 7.87775, 7.87775], [0.0, 6.3022, 9.4533], [1.57555, 7.87775, 11.02885], [0.0, 9.4533, 0.0], [1.57555, 11.02885, 1.57555], [0.0, 9.4533, 3.1511], [1.57555, 11.02885, 4.72665], [0.0, 9.4533, 6.3022], [1.57555, 11.02885, 7.87775], [0.0, 9.4533, 9.4533], [1.57555, 11.02885, 11.02885], [3.1511, 0.0, 0.0], [4.72665, 1.57555, 1.57555], [3.1511, 0.0, 3.1511], [4.72665, 1.57555, 4.72665], [3.1511, 0.0, 6.3022], [4.72665, 1.57555, 7.87775], [3.1511, 0.0, 9.4533], [4.72665, 1.57555, 11.02885], [3.1511, 3.1511, 0.0], [4.72665, 4.72665, 1.57555], [3.1511, 3.1511, 3.1511], [4.72665, 4.72665, 4.72665], [3.1511, 3.1511, 6.3022], [4.72665, 4.72665, 7.87775], [3.1511, 3.1511, 9.4533], [4.72665, 4.72665, 11.02885], [3.1511, 6.3022, 0.0], [4.72665, 7.87775, 1.57555], [3.1511, 6.3022, 3.1511], [4.72665, 7.87775, 4.72665], [3.1511, 6.3022, 6.3022], [4.72665, 7.87775, 7.87775], [3.1511, 6.3022, 9.4533], [4.72665, 7.87775, 11.02885], [3.1511, 9.4533, 0.0], [4.72665, 11.02885, 1.57555], [3.1511, 9.4533, 3.1511], [4.72665, 11.02885, 4.72665], [3.1511, 9.4533, 6.3022], [4.72665, 11.02885, 7.87775], [3.1511, 9.4533, 9.4533], [4.72665, 11.02885, 11.02885], [6.3022, 0.0, 0.0], [7.87775, 1.57555, 1.57555], [6.3022, 0.0, 3.1511], [7.87775, 1.57555, 4.72665], [6.3022, 0.0, 6.3022], [7.87775, 1.57555, 7.87775], [6.3022, 0.0, 9.4533], [7.87775, 1.57555, 11.02885], [6.3022, 3.1511, 0.0], [7.87775, 4.72665, 1.57555], [6.3022, 3.1511, 3.1511], [7.87775, 4.72665, 4.72665], [6.3022, 3.1511, 6.3022], [7.87775, 4.72665, 7.87775], [6.3022, 3.1511, 9.4533], [7.87775, 4.72665, 11.02885], [6.3022, 6.3022, 0.0], [7.87775, 7.87775, 1.57555], [6.3022, 6.3022, 3.1511], [7.87775, 7.87775, 4.72665], [6.3022, 6.3022, 6.3022], [7.87775, 7.87775, 7.87775], [6.3022, 6.3022, 9.4533], [7.87775, 7.87775, 11.02885], [6.3022, 9.4533, 0.0], [7.87775, 11.02885, 1.57555], [6.3022, 9.4533, 3.1511], [7.87775, 11.02885, 4.72665], [6.3022, 9.4533, 6.3022], [7.87775, 11.02885, 7.87775], [6.3022, 9.4533, 9.4533], [7.87775, 11.02885, 11.02885], [9.4533, 0.0, 0.0], [11.02885, 1.57555, 1.57555], [9.4533, 0.0, 3.1511], [11.02885, 1.57555, 4.72665], [9.4533, 0.0, 6.3022], [11.02885, 1.57555, 7.87775], [9.4533, 0.0, 9.4533], [11.02885, 1.57555, 11.02885], [9.4533, 3.1511, 0.0], [11.02885, 4.72665, 1.57555], [9.4533, 3.1511, 3.1511], [11.02885, 4.72665, 4.72665], [9.4533, 3.1511, 6.3022], [11.02885, 4.72665, 7.87775], [9.4533, 3.1511, 9.4533], [11.02885, 4.72665, 11.02885], [9.4533, 6.3022, 0.0], [11.02885, 7.87775, 1.57555], [9.4533, 6.3022, 3.1511], [11.02885, 7.87775, 4.72665], [9.4533, 6.3022, 6.3022], [11.02885, 7.87775, 7.87775], [9.4533, 6.3022, 9.4533], [11.02885, 7.87775, 11.02885], [9.4533, 9.4533, 0.0], [11.02885, 11.02885, 1.57555], [9.4533, 9.4533, 3.1511], [11.02885, 11.02885, 4.72665], [9.4533, 9.4533, 6.3022], [11.02885, 11.02885, 7.87775], [9.4533, 9.4533, 9.4533], [11.02885, 11.02885, 11.02885]]}, "relaxed_by_dft_angstrom": {"symbols": ["Mo", "Mo", "Mo", "Mo", "Mo", "Mo", "Mo", "Mo", "Mo", "Mo", "Mo", "Mo", "Mo", "Mo", "Mo", "Mo", "Mo", "Mo", "Mo", "Mo", "Mo", "Mo", "Mo", "Mo", "Mo", "Mo", "Mo", "Mo", "Mo", "Mo", "Mo", "Mo", "Mo", "Mo", "Mo", "Mo", "Mo", "Mo", "Mo", "Mo", "Mo", "Mo", "Mo", "Mo", "Mo", "Mo", "Mo", "Mo", "Mo", "Mo", "Mo", "Mo", "Mo", "Mo", "Mo", "Mo", "Mo", "Mo", "Mo", "Mo", "Mo", "Mo", "Mo", "Mo", "Mo", "Mo", "Mo", "Mo", "Mo", "Mo", "Mo", "Mo", "Mo", "Mo", "Mo", "Mo", "Mo", "Mo", "Mo", "Mo", "Mo", "Mo", "Mo", "Mo", "Mo", "Mo", "Mo", "Mo", "Mo", "Mo", "Mo", "Mo", "Mo", "Mo", "Mo", "Mo", "Mo", "Mo", "Mo", "Mo", "Mo", "Mo", "Mo", "Mo", "Mo", "Mo", "Mo", "Mo", "Mo", "Mo", "Mo", "Mo", "Mo", "Mo", "Mo", "Mo", "Mo", "Mo", "Mo", "Mo", "Mo", "Mo", "Mo", "Mo", "Mo", "Mo", "Mo", "Mo"], "cell": [[12.6044, 0.0, 0.0], [0.0, 12.6044, 0.0], [0.0, 0.0, 12.6044]], "positions": [[0.0, 0.0, 0.0], [1.57555, 1.57555, 1.57555], [0.0, 0.0, 3.1511], [1.57555, 1.57555, 4.72665], [0.0, 0.0, 6.3022], [1.57555, 1.57555, 7.87775], [0.0, 0.0, 9.4533], [1.57555, 1.57555, 11.02885], [0.0, 3.1511, 0.0], [1.57555, 4.72665, 1.57555], [0.0, 3.1511, 3.1511], [1.57555, 4.72665, 4.72665], [0.0, 3.1511, 6.3022], [1.57555, 4.72665, 7.87775], [0.0, 3.1511, 9.4533], [1.57555, 4.72665, 11.02885], [0.0, 6.3022, 0.0], [1.57555, 7.87775, 1.57555], [0.0, 6.3022, 3.1511], [1.57555, 7.87775, 4.72665], [0.0, 6.3022, 6.3022], [1.57555, 7.87775, 7.87775], [0.0, 6.3022, 9.4533], [1.57555, 7.87775, 11.02885], [0.0, 9.4533, 0.0], [1.57555, 11.02885, 1.57555], [0.0, 9.4533, 3.1511], [1.57555, 11.02885, 4.72665], [0.0, 9.4533, 6.3022], [1.57555, 11.02885, 7.87775], [0.0, 9.4533, 9.4533], [1.57555, 11.02885, 11.02885], [3.1511, 0.0, 0.0], [4.72665, 1.57555, 1.57555], [3.1511, 0.0, 3.1511], [4.72665, 1.57555, 4.72665], [3.1511, 0.0, 6.3022], [4.72665, 1.57555, 7.87775], [3.1511, 0.0, 9.4533], [4.72665, 1.57555, 11.02885], [3.1511, 3.1511, 0.0], [4.72665, 4.72665, 1.57555], [3.1511, 3.1511, 3.1511], [4.72665, 4.72665, 4.72665], [3.1511, 3.1511, 6.3022], [4.72665, 4.72665, 7.87775], [3.1511, 3.1511, 9.4533], [4.72665, 4.72665, 11.02885], [3.1511, 6.3022, 0.0], [4.72665, 7.87775, 1.57555], [3.1511, 6.3022, 3.1511], [4.72665, 7.87775, 4.72665], [3.1511, 6.3022, 6.3022], [4.72665, 7.87775, 7.87775], [3.1511, 6.3022, 9.4533], [4.72665, 7.87775, 11.02885], [3.1511, 9.4533, 0.0], [4.72665, 11.02885, 1.57555], [3.1511, 9.4533, 3.1511], [4.72665, 11.02885, 4.72665], [3.1511, 9.4533, 6.3022], [4.72665, 11.02885, 7.87775], [3.1511, 9.4533, 9.4533], [4.72665, 11.02885, 11.02885], [6.3022, 0.0, 0.0], [7.87775, 1.57555, 1.57555], [6.3022, 0.0, 3.1511], [7.87775, 1.57555, 4.72665], [6.3022, 0.0, 6.3022], [7.87775, 1.57555, 7.87775], [6.3022, 0.0, 9.4533], [7.87775, 1.57555, 11.02885], [6.3022, 3.1511, 0.0], [7.87775, 4.72665, 1.57555], [6.3022, 3.1511, 3.1511], [7.87775, 4.72665, 4.72665], [6.3022, 3.1511, 6.3022], [7.87775, 4.72665, 7.87775], [6.3022, 3.1511, 9.4533], [7.87775, 4.72665, 11.02885], [6.3022, 6.3022, 0.0], [7.87775, 7.87775, 1.57555], [6.3022, 6.3022, 3.1511], [7.87775, 7.87775, 4.72665], [6.3022, 6.3022, 6.3022], [7.87775, 7.87775, 7.87775], [6.3022, 6.3022, 9.4533], [7.87775, 7.87775, 11.02885], [6.3022, 9.4533, 0.0], [7.87775, 11.02885, 1.57555], [6.3022, 9.4533, 3.1511], [7.87775, 11.02885, 4.72665], [6.3022, 9.4533, 6.3022], [7.87775, 11.02885, 7.87775], [6.3022, 9.4533, 9.4533], [7.87775, 11.02885, 11.02885], [9.4533, 0.0, 0.0], [11.02885, 1.57555, 1.57555], [9.4533, 0.0, 3.1511], [11.02885, 1.57555, 4.72665], [9.4533, 0.0, 6.3022], [11.02885, 1.57555, 7.87775], [9.4533, 0.0, 9.4533], [11.02885, 1.57555, 11.02885], [9.4533, 3.1511, 0.0], [11.02885, 4.72665, 1.57555], [9.4533, 3.1511, 3.1511], [11.02885, 4.72665, 4.72665], [9.4533, 3.1511, 6.3022], [11.02885, 4.72665, 7.87775], [9.4533, 3.1511, 9.4533], [11.02885, 4.72665, 11.02885], [9.4533, 6.3022, 0.0], [11.02885, 7.87775, 1.57555], [9.4533, 6.3022, 3.1511], [11.02885, 7.87775, 4.72665], [9.4533, 6.3022, 6.3022], [11.02885, 7.87775, 7.87775], [9.4533, 6.3022, 9.4533], [11.02885, 7.87775, 11.02885], [9.4533, 9.4533, 0.0], [11.02885, 11.02885, 1.57555], [9.4533, 9.4533, 3.1511], [11.02885, 11.02885, 4.72665], [9.4533, 9.4533, 6.3022], [11.02885, 11.02885, 7.87775], [9.4533, 9.4533, 9.4533], [11.02885, 11.02885, 11.02885]]}}, {"cell": "grain with one Au", "site": "in place of one Mo, 14 neighbours at 2.80–3.11 Å and the next at 4.47", "energy_from_the_grain_eV": 0.0, "k_mesh": [6, 6, 6], "energy_eV": -644046.6965995614, "stress_GPa": [[-0.1404, -0.0, -0.0], [-0.0, -0.1404, -0.0], [-0.0, -0.0, -0.1404]], "total_site_moment_bohr_magnetons": 0.0, "start_made_by": "relaxation in the learned potential PET-OMat", "start_angstrom": {"symbols": ["Au", "Mo", "Mo", "Mo", "Mo", "Mo", "Mo", "Mo", "Mo", "Mo", "Mo", "Mo", "Mo", "Mo", "Mo", "Mo", "Mo", "Mo", "Mo", "Mo", "Mo", "Mo", "Mo", "Mo", "Mo", "Mo", "Mo", "Mo", "Mo", "Mo", "Mo", "Mo", "Mo", "Mo", "Mo", "Mo", "Mo", "Mo", "Mo", "Mo", "Mo", "Mo", "Mo", "Mo", "Mo", "Mo", "Mo", "Mo", "Mo", "Mo", "Mo", "Mo", "Mo", "Mo", "Mo", "Mo", "Mo", "Mo", "Mo", "Mo", "Mo", "Mo", "Mo", "Mo", "Mo", "Mo", "Mo", "Mo", "Mo", "Mo", "Mo", "Mo", "Mo", "Mo", "Mo", "Mo", "Mo", "Mo", "Mo", "Mo", "Mo", "Mo", "Mo", "Mo", "Mo", "Mo", "Mo", "Mo", "Mo", "Mo", "Mo", "Mo", "Mo", "Mo", "Mo", "Mo", "Mo", "Mo", "Mo", "Mo", "Mo", "Mo", "Mo", "Mo", "Mo", "Mo", "Mo", "Mo", "Mo", "Mo", "Mo", "Mo", "Mo", "Mo", "Mo", "Mo", "Mo", "Mo", "Mo", "Mo", "Mo", "Mo", "Mo", "Mo", "Mo", "Mo", "Mo", "Mo"], "cell": [[12.6044, 0.0, 0.0], [0.0, 12.6044, 0.0], [0.0, 0.0, 12.6044]], "positions": [[0.000457, 0.001355, 0.004553], [1.614658, 1.615556, 1.618754], [0.000457, 0.001355, 3.12447], [1.574874, 1.575773, 4.734762], [0.000457, 0.001355, 6.306753], [1.574874, 1.575773, 7.878743], [0.000457, 0.001355, 9.489036], [1.614658, 1.615556, 10.994752], [0.000457, 3.121272, 0.004553], [1.574874, 4.731565, 1.57897], [0.000457, 3.156156, 3.159353], [1.575118, 4.727836, 4.731034], [0.000457, 3.149376, 6.306753], [1.575118, 4.727836, 7.882472], [0.000457, 3.156156, 9.454152], [1.574874, 4.731565, 11.034536], [0.000457, 6.303555, 0.004553], [1.574874, 7.875546, 1.57897], [0.000457, 6.303555, 3.152573], [1.575118, 7.879274, 4.731034], [0.000457, 6.303555, 6.306753], [1.575118, 7.879274, 7.882472], [0.000457, 6.303555, 9.460932], [1.574874, 7.875546, 11.034536], [0.000457, 9.485838, 0.004553], [1.614658, 10.991555, 1.618754], [0.000457, 9.450955, 3.159353], [1.574874, 11.031338, 4.734762], [0.000457, 9.457735, 6.306753], [1.574874, 11.031338, 7.878743], [0.000457, 9.450955, 9.454152], [1.614658, 10.991555, 10.994752], [3.120374, 0.001355, 0.004553], [4.730667, 1.575773, 1.57897], [3.155258, 0.001355, 3.159353], [4.726938, 1.576016, 4.731034], [3.148478, 0.001355, 6.306753], [4.726938, 1.576016, 7.882472], [3.155258, 0.001355, 9.454152], [4.730667, 1.575773, 11.034536], [3.155258, 3.156156, 0.004553], [4.726938, 4.727836, 1.579213], [3.16034, 3.161238, 3.164435], [4.727765, 4.728663, 4.73186], [3.150646, 3.151544, 6.306753], [4.727765, 4.728663, 7.881645], [3.16034, 3.161238, 9.44907], [4.726938, 4.727836, 11.034292], [3.148478, 6.303555, 0.004553], [4.726938, 7.879274, 1.579213], [3.150646, 6.303555, 3.154741], [4.727765, 7.878448, 4.73186], [3.153554, 6.303555, 6.306753], [4.727765, 7.878448, 7.881645], [3.150646, 6.303555, 9.458764], [4.726938, 7.879274, 11.034292], [3.155258, 9.450955, 0.004553], [4.730667, 11.031338, 1.57897], [3.16034, 9.445873, 3.164435], [4.726938, 11.031095, 4.731034], [3.150646, 9.455567, 6.306753], [4.726938, 11.031095, 7.882472], [3.16034, 9.445873, 9.44907], [4.730667, 11.031338, 11.034536], [6.302657, 0.001355, 0.004553], [7.874648, 1.575773, 1.57897], [6.302657, 0.001355, 3.152573], [7.878376, 1.576016, 4.731034], [6.302657, 0.001355, 6.306753], [7.878376, 1.576016, 7.882472], [6.302657, 0.001355, 9.460932], [7.874648, 1.575773, 11.034536], [6.302657, 3.149376, 0.004553], [7.878376, 4.727836, 1.579213], [6.302657, 3.151544, 3.154741], [7.87755, 4.728663, 4.73186], [6.302657, 3.154452, 6.306753], [7.87755, 4.728663, 7.881645], [6.302657, 3.151544, 9.458764], [7.878376, 4.727836, 11.034292], [6.302657, 6.303555, 0.004553], [7.878376, 7.879274, 1.579213], [6.302657, 6.303555, 3.157649], [7.87755, 7.878448, 4.73186], [6.302657, 6.303555, 6.306753], [7.87755, 7.878448, 7.881645], [6.302657, 6.303555, 9.455856], [7.878376, 7.879274, 11.034292], [6.302657, 9.457735, 0.004553], [7.874648, 11.031338, 1.57897], [6.302657, 9.455567, 3.154741], [7.878376, 11.031095, 4.731034], [6.302657, 9.452659, 6.306753], [7.878376, 11.031095, 7.882472], [6.302657, 9.455567, 9.458764], [7.874648, 11.031338, 11.034536], [9.48494, 0.001355, 0.004553], [10.990656, 1.615556, 1.618754], [9.450057, 0.001355, 3.159353], [11.03044, 1.575773, 4.734762], [9.456837, 0.001355, 6.306753], [11.03044, 1.575773, 7.878743], [9.450057, 0.001355, 9.454152], [10.990656, 1.615556, 10.994752], [9.450057, 3.156156, 0.004553], [11.03044, 4.731565, 1.57897], [9.444974, 3.161238, 3.164435], [11.030197, 4.727836, 4.731034], [9.454669, 3.151544, 6.306753], [11.030197, 4.727836, 7.882472], [9.444974, 3.161238, 9.44907], [11.03044, 4.731565, 11.034536], [9.456837, 6.303555, 0.004553], [11.03044, 7.875546, 1.57897], [9.454669, 6.303555, 3.154741], [11.030197, 7.879274, 4.731034], [9.451761, 6.303555, 6.306753], [11.030197, 7.879274, 7.882472], [9.454669, 6.303555, 9.458764], [11.03044, 7.875546, 11.034536], [9.450057, 9.450955, 0.004553], [10.990656, 10.991555, 1.618754], [9.444974, 9.445873, 3.164435], [11.03044, 11.031338, 4.734762], [9.454669, 9.455567, 6.306753], [11.03044, 11.031338, 7.878743], [9.444974, 9.445873, 9.44907], [10.990656, 10.991555, 10.994752]]}, "relaxed_by_dft_angstrom": {"symbols": ["Au", "Mo", "Mo", "Mo", "Mo", "Mo", "Mo", "Mo", "Mo", "Mo", "Mo", "Mo", "Mo", "Mo", "Mo", "Mo", "Mo", "Mo", "Mo", "Mo", "Mo", "Mo", "Mo", "Mo", "Mo", "Mo", "Mo", "Mo", "Mo", "Mo", "Mo", "Mo", "Mo", "Mo", "Mo", "Mo", "Mo", "Mo", "Mo", "Mo", "Mo", "Mo", "Mo", "Mo", "Mo", "Mo", "Mo", "Mo", "Mo", "Mo", "Mo", "Mo", "Mo", "Mo", "Mo", "Mo", "Mo", "Mo", "Mo", "Mo", "Mo", "Mo", "Mo", "Mo", "Mo", "Mo", "Mo", "Mo", "Mo", "Mo", "Mo", "Mo", "Mo", "Mo", "Mo", "Mo", "Mo", "Mo", "Mo", "Mo", "Mo", "Mo", "Mo", "Mo", "Mo", "Mo", "Mo", "Mo", "Mo", "Mo", "Mo", "Mo", "Mo", "Mo", "Mo", "Mo", "Mo", "Mo", "Mo", "Mo", "Mo", "Mo", "Mo", "Mo", "Mo", "Mo", "Mo", "Mo", "Mo", "Mo", "Mo", "Mo", "Mo", "Mo", "Mo", "Mo", "Mo", "Mo", "Mo", "Mo", "Mo", "Mo", "Mo", "Mo", "Mo", "Mo", "Mo", "Mo"], "cell": [[12.6044, 0.0, 0.0], [0.0, 12.6044, 0.0], [0.0, 0.0, 12.6044]], "positions": [[0.000457, 0.001355, 0.004553], [1.615932, 1.61683, 1.620028], [0.000457, 0.001355, 3.111562], [1.574687, 1.575585, 4.736202], [0.000457, 0.001355, 6.306753], [1.574687, 1.575585, 7.877304], [0.000457, 0.001355, 9.501943], [1.615932, 1.61683, 10.993478], [0.000457, 3.108365, 0.004553], [1.574687, 4.733004, 1.578782], [0.000457, 3.158639, 3.161836], [1.575292, 4.726984, 4.730181], [0.000457, 3.151669, 6.306753], [1.575292, 4.726984, 7.883324], [0.000457, 3.158639, 9.451669], [1.574687, 4.733004, 11.034723], [0.000457, 6.303555, 0.004553], [1.574687, 7.874107, 1.578782], [0.000457, 6.303555, 3.154867], [1.575292, 7.880127, 4.730181], [0.000457, 6.303555, 6.306753], [1.575292, 7.880127, 7.883324], [0.000457, 6.303555, 9.458639], [1.574687, 7.874107, 11.034723], [0.000457, 9.498746, 0.004553], [1.615932, 10.99028, 1.620028], [0.000457, 9.448472, 3.161836], [1.574687, 11.031526, 4.736202], [0.000457, 9.455441, 6.306753], [1.574687, 11.031526, 7.877304], [0.000457, 9.448472, 9.451669], [1.615932, 10.99028, 10.993478], [3.107467, 0.001355, 0.004553], [4.732106, 1.575585, 1.578782], [3.157741, 0.001355, 3.161836], [4.726086, 1.57619, 4.730181], [3.150771, 0.001355, 6.306753], [4.726086, 1.57619, 7.883324], [3.157741, 0.001355, 9.451669], [4.732106, 1.575585, 11.034723], [3.157741, 3.158639, 0.004553], [4.726086, 4.726984, 1.579387], [3.159204, 3.160102, 3.163299], [4.727419, 4.728317, 4.731515], [3.151352, 3.15225, 6.306753], [4.727419, 4.728317, 7.881991], [3.159204, 3.160102, 9.450206], [4.726086, 4.726984, 11.034118], [3.150771, 6.303555, 0.004553], [4.726086, 7.880127, 1.579387], [3.151352, 6.303555, 3.155448], [4.727419, 7.878793, 4.731515], [3.157184, 6.303555, 6.306753], [4.727419, 7.878793, 7.881991], [3.151352, 6.303555, 9.458058], [4.726086, 7.880127, 11.034118], [3.157741, 9.448472, 0.004553], [4.732106, 11.031526, 1.578782], [3.159204, 9.447009, 3.163299], [4.726086, 11.030921, 4.730181], [3.151352, 9.454861, 6.306753], [4.726086, 11.030921, 7.883324], [3.159204, 9.447009, 9.450206], [4.732106, 11.031526, 11.034723], [6.302657, 0.001355, 0.004553], [7.873208, 1.575585, 1.578782], [6.302657, 0.001355, 3.154867], [7.879229, 1.57619, 4.730181], [6.302657, 0.001355, 6.306753], [7.879229, 1.57619, 7.883324], [6.302657, 0.001355, 9.458639], [7.873208, 1.575585, 11.034723], [6.302657, 3.151669, 0.004553], [7.879229, 4.726984, 1.579387], [6.302657, 3.15225, 3.155448], [7.877895, 4.728317, 4.731515], [6.302657, 3.158082, 6.306753], [7.877895, 4.728317, 7.881991], [6.302657, 3.15225, 9.458058], [7.879229, 4.726984, 11.034118], [6.302657, 6.303555, 0.004553], [7.879229, 7.880127, 1.579387], [6.302657, 6.303555, 3.16128], [7.877895, 7.878793, 4.731515], [6.302657, 6.303555, 6.306753], [7.877895, 7.878793, 7.881991], [6.302657, 6.303555, 9.452226], [7.879229, 7.880127, 11.034118], [6.302657, 9.455441, 0.004553], [7.873208, 11.031526, 1.578782], [6.302657, 9.454861, 3.155448], [7.879229, 11.030921, 4.730181], [6.302657, 9.449028, 6.306753], [7.879229, 11.030921, 7.883324], [6.302657, 9.454861, 9.458058], [7.873208, 11.031526, 11.034723], [9.497848, 0.001355, 0.004553], [10.989382, 1.61683, 1.620028], [9.447574, 0.001355, 3.161836], [11.030627, 1.575585, 4.736202], [9.454543, 0.001355, 6.306753], [11.030627, 1.575585, 7.877304], [9.447574, 0.001355, 9.451669], [10.989382, 1.61683, 10.993478], [9.447574, 3.158639, 0.004553], [11.030627, 4.733004, 1.578782], [9.446111, 3.160102, 3.163299], [11.030023, 4.726984, 4.730181], [9.453962, 3.15225, 6.306753], [11.030023, 4.726984, 7.883324], [9.446111, 3.160102, 9.450206], [11.030627, 4.733004, 11.034723], [9.454543, 6.303555, 0.004553], [11.030627, 7.874107, 1.578782], [9.453962, 6.303555, 3.155448], [11.030023, 7.880127, 4.730181], [9.44813, 6.303555, 6.306753], [11.030023, 7.880127, 7.883324], [9.453962, 6.303555, 9.458058], [11.030627, 7.874107, 11.034723], [9.447574, 9.448472, 0.004553], [10.989382, 10.99028, 1.620028], [9.446111, 9.447009, 3.163299], [11.030627, 11.031526, 4.736202], [9.453962, 9.454861, 6.306753], [11.030627, 11.031526, 7.877304], [9.446111, 9.447009, 9.450206], [10.989382, 10.99028, 10.993478]]}}, {"cell": "clean Σ3(111) tilt boundary", "k_mesh": [5, 5, 2], "energy_eV": -476871.49597638065, "stress_GPa": [[2.1327, -0.0106, -0.0031], [-0.0106, 2.119, -0.0477], [-0.0031, -0.0477, 0.9486]], "total_site_moment_bohr_magnetons": 0.0, "start_made_by": "relaxation in the learned potential PET-OMat", "start_angstrom": {"symbols": ["Mo", "Mo", "Mo", "Mo", "Mo", "Mo", "Mo", "Mo", "Mo", "Mo", "Mo", "Mo", "Mo", "Mo", "Mo", "Mo", "Mo", "Mo", "Mo", "Mo", "Mo", "Mo", "Mo", "Mo", "Mo", "Mo", "Mo", "Mo", "Mo", "Mo", "Mo", "Mo", "Mo", "Mo", "Mo", "Mo", "Mo", "Mo", "Mo", "Mo", "Mo", "Mo", "Mo", "Mo", "Mo", "Mo", "Mo", "Mo", "Mo", "Mo", "Mo", "Mo", "Mo", "Mo", "Mo", "Mo", "Mo", "Mo", "Mo", "Mo", "Mo", "Mo", "Mo", "Mo", "Mo", "Mo", "Mo", "Mo", "Mo", "Mo", "Mo", "Mo", "Mo", "Mo", "Mo", "Mo", "Mo", "Mo", "Mo", "Mo", "Mo", "Mo", "Mo", "Mo", "Mo", "Mo", "Mo", "Mo", "Mo", "Mo", "Mo", "Mo", "Mo", "Mo", "Mo", "Mo"], "cell": [[8.912657, 0.0, 0.0], [4.456328, 7.718587, 0.0], [-1.931076, 0.771859, 22.430559]], "positions": [[-0.902626, 1.562331, 17.290466], [1.399694, 2.72393, 18.512611], [3.628939, 4.012371, 19.229863], [-0.82497, 1.433999, 20.139424], [1.400977, 2.724007, 21.103054], [3.631038, 4.007791, 21.969558], [1.105023, 0.664023, 0.485486], [3.335085, 1.947806, 1.35199], [5.561031, 3.237814, 2.315621], [1.107122, 0.659443, 3.225182], [3.336367, 1.947883, 3.942433], [5.638687, 3.109482, 5.164578], [1.254547, 2.976905, 16.066221], [5.712955, 8.122096, 15.34456], [3.481143, 1.694458, 14.435229], [1.254851, 2.977047, 13.47698], [5.709964, 8.125701, 12.613772], [3.482292, 1.692371, 11.679407], [1.25377, 2.979443, 10.775637], [1.254262, 0.405406, 9.841272], [3.48121, 1.694767, 8.978065], [1.254918, 2.977355, 8.019815], [1.25127, 0.409011, 7.110484], [3.481514, 1.694908, 6.388823], [1.325538, 5.421625, 17.290466], [3.627858, 6.583223, 18.512611], [5.857103, 7.871664, 19.229863], [1.403195, 5.293293, 20.139424], [3.629141, 6.5833, 21.103054], [5.859202, 7.867084, 21.969558], [3.333187, 4.523316, 0.485486], [5.563249, 5.8071, 1.35199], [7.789195, 7.097108, 2.315621], [3.335286, 4.518736, 3.225182], [5.564531, 5.807177, 3.942433], [7.866851, 6.968776, 5.164578], [3.482712, 6.836199, 16.066221], [3.484791, 4.262803, 15.34456], [5.709307, 5.553752, 14.435229], [3.483015, 6.83634, 13.47698], [3.4818, 4.266408, 12.613772], [5.710456, 5.551664, 11.679407], [3.481934, 6.838736, 10.775637], [3.482426, 4.264699, 9.841272], [5.709375, 5.55406, 8.978065], [3.483082, 6.836649, 8.019815], [3.479435, 4.268304, 7.110484], [5.709678, 5.554202, 6.388823], [3.553702, 1.562331, 17.290466], [5.856023, 2.72393, 18.512611], [8.085267, 4.012371, 19.229863], [3.631359, 1.433999, 20.139424], [5.857305, 2.724007, 21.103054], [8.087367, 4.007791, 21.969558], [5.561351, 0.664023, 0.485486], [7.791413, 1.947806, 1.35199], [10.017359, 3.237814, 2.315621], [5.56345, 0.659443, 3.225182], [7.792695, 1.947883, 3.942433], [10.095016, 3.109482, 5.164578], [5.710876, 2.976905, 16.066221], [10.169283, 8.122096, 15.34456], [7.937472, 1.694458, 14.435229], [5.711179, 2.977047, 13.47698], [10.166292, 8.125701, 12.613772], [7.93862, 1.692371, 11.679407], [5.710098, 2.979443, 10.775637], [5.71059, 0.405406, 9.841272], [7.937539, 1.694767, 8.978065], [5.711246, 2.977355, 8.019815], [5.707599, 0.409011, 7.110484], [7.937842, 1.694908, 6.388823], [5.781867, 5.421625, 17.290466], [8.084187, 6.583223, 18.512611], [10.313432, 7.871664, 19.229863], [5.859523, 5.293293, 20.139424], [8.085469, 6.5833, 21.103054], [10.315531, 7.867084, 21.969558], [7.789516, 4.523316, 0.485486], [10.019577, 5.8071, 1.35199], [12.245523, 7.097108, 2.315621], [7.791615, 4.518736, 3.225182], [10.020859, 5.807177, 3.942433], [12.32318, 6.968776, 5.164578], [7.93904, 6.836199, 16.066221], [7.941119, 4.262803, 15.34456], [10.165636, 5.553752, 14.435229], [7.939343, 6.83634, 13.47698], [7.938128, 4.266408, 12.613772], [10.166784, 5.551664, 11.679407], [7.938262, 6.838736, 10.775637], [7.938754, 4.264699, 9.841272], [10.165703, 5.55406, 8.978065], [7.93941, 6.836649, 8.019815], [7.935763, 4.268304, 7.110484], [10.166006, 5.554202, 6.388823]]}, "relaxed_by_dft_angstrom": {"symbols": ["Mo", "Mo", "Mo", "Mo", "Mo", "Mo", "Mo", "Mo", "Mo", "Mo", "Mo", "Mo", "Mo", "Mo", "Mo", "Mo", "Mo", "Mo", "Mo", "Mo", "Mo", "Mo", "Mo", "Mo", "Mo", "Mo", "Mo", "Mo", "Mo", "Mo", "Mo", "Mo", "Mo", "Mo", "Mo", "Mo", "Mo", "Mo", "Mo", "Mo", "Mo", "Mo", "Mo", "Mo", "Mo", "Mo", "Mo", "Mo", "Mo", "Mo", "Mo", "Mo", "Mo", "Mo", "Mo", "Mo", "Mo", "Mo", "Mo", "Mo", "Mo", "Mo", "Mo", "Mo", "Mo", "Mo", "Mo", "Mo", "Mo", "Mo", "Mo", "Mo", "Mo", "Mo", "Mo", "Mo", "Mo", "Mo", "Mo", "Mo", "Mo", "Mo", "Mo", "Mo", "Mo", "Mo", "Mo", "Mo", "Mo", "Mo", "Mo", "Mo", "Mo", "Mo", "Mo", "Mo"], "cell": [[8.912657, 0.0, 0.0], [4.456328, 7.718587, 0.0], [-1.931076, 0.771859, 22.430559]], "positions": [[-0.900266, 1.562659, 17.299248], [1.403379, 2.722577, 18.505559], [3.626514, 4.017454, 19.21225], [-0.82319, 1.432791, 20.157596], [1.39836, 2.728034, 21.085466], [3.630454, 4.008203, 21.99138], [1.105607, 0.66361, 0.463664], [3.337702, 1.943779, 1.369579], [5.559251, 3.239023, 2.297448], [1.109548, 0.654359, 3.242795], [3.332682, 1.949237, 3.949485], [5.636327, 3.109155, 5.155797], [1.253321, 2.978602, 16.075356], [5.714002, 8.118224, 15.353528], [3.479322, 1.69687, 14.428457], [1.25583, 2.973703, 13.498294], [5.709014, 8.126909, 12.601157], [3.481327, 1.693572, 11.690782], [1.254734, 2.978241, 10.764262], [1.255211, 0.404198, 9.853887], [3.480231, 1.69811, 8.95675], [1.256739, 2.974943, 8.026587], [1.250223, 0.412883, 7.101516], [3.48274, 1.693211, 6.379689], [1.327898, 5.421952, 17.299248], [3.631543, 6.58187, 18.505559], [5.854678, 7.876748, 19.21225], [1.404974, 5.292084, 20.157596], [3.626524, 6.587328, 21.085466], [5.858618, 7.867497, 21.99138], [3.333771, 4.522904, 0.463664], [5.565866, 5.803073, 1.369579], [7.787415, 7.098316, 2.297448], [3.337712, 4.513653, 3.242795], [5.560846, 5.80853, 3.949485], [7.864491, 6.968448, 5.155797], [3.481485, 6.837896, 16.075356], [3.485838, 4.258931, 15.353528], [5.707486, 5.556164, 14.428457], [3.483994, 6.832996, 13.498294], [3.48085, 4.267615, 12.601157], [5.709491, 5.552866, 11.690782], [3.482898, 6.837535, 10.764262], [3.483375, 4.263492, 9.853887], [5.708395, 5.557404, 8.95675], [3.484903, 6.834237, 8.026587], [3.478387, 4.272176, 7.101516], [5.710904, 5.552505, 6.379689], [3.556062, 1.562659, 17.299248], [5.859707, 2.722577, 18.505559], [8.082842, 4.017454, 19.21225], [3.633139, 1.432791, 20.157596], [5.854688, 2.728034, 21.085466], [8.086783, 4.008203, 21.99138], [5.561936, 0.66361, 0.463664], [7.79403, 1.943779, 1.369579], [10.01558, 3.239023, 2.297448], [5.565876, 0.654359, 3.242795], [7.789011, 1.949237, 3.949485], [10.092656, 3.109155, 5.155797], [5.70965, 2.978602, 16.075356], [10.17033, 8.118224, 15.353528], [7.935651, 1.69687, 14.428457], [5.712159, 2.973703, 13.498294], [10.165342, 8.126909, 12.601157], [7.937656, 1.693572, 11.690782], [5.711063, 2.978241, 10.764262], [5.71154, 0.404198, 9.853887], [7.936559, 1.69811, 8.95675], [5.713068, 2.974943, 8.026587], [5.706552, 0.412883, 7.101516], [7.939069, 1.693211, 6.379689], [5.784226, 5.421952, 17.299248], [8.087871, 6.58187, 18.505559], [10.311006, 7.876748, 19.21225], [5.861303, 5.292084, 20.157596], [8.082852, 6.587328, 21.085466], [10.314947, 7.867497, 21.99138], [7.7901, 4.522904, 0.463664], [10.022194, 5.803073, 1.369579], [12.243744, 7.098316, 2.297448], [7.79404, 4.513653, 3.242795], [10.017175, 5.80853, 3.949485], [12.32082, 6.968448, 5.155797], [7.937814, 6.837896, 16.075356], [7.942166, 4.258931, 15.353528], [10.163815, 5.556164, 14.428457], [7.940323, 6.832996, 13.498294], [7.937178, 4.267615, 12.601157], [10.16582, 5.552866, 11.690782], [7.939227, 6.837535, 10.764262], [7.939704, 4.263492, 9.853887], [10.164723, 5.557404, 8.95675], [7.941232, 6.834237, 8.026587], [7.934716, 4.272176, 7.101516], [10.167233, 5.552505, 6.379689]]}}, {"cell": "Σ3(111) tilt boundary with one Au", "site": "in place of one Mo, 0.0 Å from site 3, 14 neighbours at 2.83–3.28 Å and the next at 4.45", "energy_from_the_grain_eV": -1.536, "k_mesh": [5, 5, 2], "energy_eV": -485067.5782745602, "stress_GPa": [[2.0236, 0.004, 0.1923], [0.004, 2.007, -0.3203], [0.1923, -0.3203, 0.7903]], "total_site_moment_bohr_magnetons": 0.0, "start_made_by": "relaxation in the learned potential PET-OMat", "start_angstrom": {"symbols": ["Mo", "Mo", "Mo", "Mo", "Mo", "Mo", "Mo", "Mo", "Mo", "Mo", "Mo", "Mo", "Mo", "Mo", "Mo", "Mo", "Mo", "Mo", "Mo", "Mo", "Mo", "Mo", "Mo", "Mo", "Mo", "Mo", "Mo", "Mo", "Mo", "Mo", "Mo", "Mo", "Mo", "Mo", "Mo", "Mo", "Mo", "Mo", "Mo", "Mo", "Mo", "Mo", "Mo", "Mo", "Mo", "Mo", "Mo", "Mo", "Au", "Mo", "Mo", "Mo", "Mo", "Mo", "Mo", "Mo", "Mo", "Mo", "Mo", "Mo", "Mo", "Mo", "Mo", "Mo", "Mo", "Mo", "Mo", "Mo", "Mo", "Mo", "Mo", "Mo", "Mo", "Mo", "Mo", "Mo", "Mo", "Mo", "Mo", "Mo", "Mo", "Mo", "Mo", "Mo", "Mo", "Mo", "Mo", "Mo", "Mo", "Mo", "Mo", "Mo", "Mo", "Mo", "Mo", "Mo"], "cell": [[8.912657, 0.0, 0.0], [4.456328, 7.718587, 0.0], [-1.931076, 0.771859, 22.430559]], "positions": [[-0.897968, 1.561792, 17.309968], [1.353969, 2.755937, 18.559109], [3.632768, 4.018219, 19.176026], [-0.816173, 1.429022, 20.176892], [1.397318, 2.746018, 21.095702], [3.638278, 4.015862, 21.991923], [1.112198, 0.671535, 0.468537], [3.343209, 1.957121, 1.376308], [5.565978, 3.250911, 2.303478], [1.115734, 0.666021, 3.248461], [3.338467, 1.96275, 3.954866], [5.638276, 3.113923, 5.160589], [1.229519, 2.99888, 16.089316], [5.714822, 8.120322, 15.386611], [3.476322, 1.690787, 14.416654], [1.250082, 2.970573, 13.503567], [5.709013, 8.126809, 12.608433], [3.478309, 1.687718, 11.688376], [1.250414, 2.973882, 10.77053], [1.252128, 0.400966, 9.858493], [3.476111, 1.695042, 8.959253], [1.252469, 2.971595, 8.030743], [1.246405, 0.410511, 7.105467], [3.478839, 1.691001, 6.384317], [1.334656, 5.429573, 17.30363], [3.636851, 6.596869, 18.505225], [5.869687, 7.891962, 19.186439], [1.425846, 5.310826, 20.171025], [3.635788, 6.596246, 21.077506], [5.87103, 7.881556, 21.993288], [3.344489, 4.53816, 0.468149], [5.572208, 5.815865, 1.371067], [7.795083, 7.11135, 2.303224], [3.344782, 4.526786, 3.247598], [5.56761, 5.821313, 3.953849], [7.8659, 6.971612, 5.160525], [3.478122, 6.833338, 16.086276], [3.479963, 4.256595, 15.375757], [5.687405, 5.559698, 14.417878], [3.476963, 6.833192, 13.515781], [3.475678, 4.256801, 12.606166], [5.701038, 5.550955, 11.695512], [3.479017, 6.833409, 10.77301], [3.479521, 4.258092, 9.858419], [5.703585, 5.554108, 8.960728], [3.480987, 6.830628, 8.032695], [3.474667, 4.269797, 7.105139], [5.706477, 5.550856, 6.383738], [3.569139, 1.570367, 17.303666], [5.91175, 2.738371, 18.525351], [8.078967, 4.047563, 19.216663], [3.639592, 1.447805, 20.180198], [5.86478, 2.744675, 21.093013], [8.091608, 4.023568, 21.996352], [5.567593, 0.677651, 0.476839], [7.800801, 1.957172, 1.374311], [10.021836, 3.252084, 2.30314], [5.572745, 0.666315, 3.252674], [7.79618, 1.962887, 3.955551], [10.094, 3.113562, 5.159887], [5.732042, 3.014913, 16.061163], [10.154191, 8.11949, 15.400059], [7.93056, 1.678807, 14.434734], [5.713379, 2.971678, 13.500634], [10.157167, 8.125696, 12.610691], [7.933807, 1.684116, 11.697546], [5.70791, 2.973989, 10.769542], [5.707371, 0.40059, 9.858241], [7.932866, 1.693784, 8.962303], [5.709338, 2.97174, 8.031256], [5.703079, 0.410428, 7.105886], [7.934609, 1.690718, 6.384562], [5.781285, 5.430316, 17.294666], [8.108667, 6.56653, 18.504242], [10.318846, 7.888551, 19.200309], [5.856022, 5.311385, 20.160946], [8.089017, 6.598634, 21.090935], [10.316243, 7.8825, 21.996064], [7.792732, 4.538203, 0.466817], [10.028231, 5.815319, 1.373774], [12.248999, 7.11166, 2.303506], [7.799959, 4.526449, 3.246083], [10.02346, 5.820302, 3.955819], [12.322751, 6.972113, 5.161001], [7.918162, 6.773241, 16.033918], [7.949635, 4.238846, 15.35712], [10.171589, 5.560787, 14.425748], [7.936385, 6.820166, 13.497324], [7.934993, 4.260288, 12.605113], [10.166358, 5.550925, 11.696176], [7.935406, 6.832422, 10.767569], [7.936176, 4.258947, 9.858147], [10.161883, 5.553841, 8.96173], [7.937123, 6.830431, 8.031717], [7.931015, 4.269522, 7.106694], [10.163131, 5.55105, 6.384998]]}, "relaxed_by_dft_angstrom": {"symbols": ["Mo", "Mo", "Mo", "Mo", "Mo", "Mo", "Mo", "Mo", "Mo", "Mo", "Mo", "Mo", "Mo", "Mo", "Mo", "Mo", "Mo", "Mo", "Mo", "Mo", "Mo", "Mo", "Mo", "Mo", "Mo", "Mo", "Mo", "Mo", "Mo", "Mo", "Mo", "Mo", "Mo", "Mo", "Mo", "Mo", "Mo", "Mo", "Mo", "Mo", "Mo", "Mo", "Mo", "Mo", "Mo", "Mo", "Mo", "Mo", "Au", "Mo", "Mo", "Mo", "Mo", "Mo", "Mo", "Mo", "Mo", "Mo", "Mo", "Mo", "Mo", "Mo", "Mo", "Mo", "Mo", "Mo", "Mo", "Mo", "Mo", "Mo", "Mo", "Mo", "Mo", "Mo", "Mo", "Mo", "Mo", "Mo", "Mo", "Mo", "Mo", "Mo", "Mo", "Mo", "Mo", "Mo", "Mo", "Mo", "Mo", "Mo", "Mo", "Mo", "Mo", "Mo", "Mo", "Mo"], "cell": [[8.912657, 0.0, 0.0], [4.456328, 7.718587, 0.0], [-1.931076, 0.771859, 22.430559]], "positions": [[-0.899355, 1.567766, 17.294882], [1.340239, 2.790421, 18.562149], [3.615441, 4.0346, 19.208817], [-0.834841, 1.449864, 20.165835], [1.382089, 2.765467, 21.106449], [3.62429, 4.032277, 21.992283], [1.099555, 0.688055, 0.478991], [3.32959, 1.974594, 1.378232], [5.555408, 3.264043, 2.31019], [1.106187, 0.676552, 3.252949], [3.329283, 1.975391, 3.958947], [5.63574, 3.11602, 5.160426], [1.233737, 2.968115, 16.078145], [5.736594, 8.097715, 15.373576], [3.490009, 1.671135, 14.419309], [1.257757, 2.957117, 13.497081], [5.724246, 8.108938, 12.608876], [3.488673, 1.672842, 11.681189], [1.257651, 2.961348, 10.768123], [1.262072, 0.388952, 9.853086], [3.483297, 1.684182, 8.960311], [1.257976, 2.962094, 8.027669], [1.250538, 0.401297, 7.099498], [3.485041, 1.681761, 6.385209], [1.331702, 5.427925, 17.301316], [3.624259, 6.613458, 18.51225], [5.857921, 7.918911, 19.203789], [1.406449, 5.338659, 20.166138], [3.621916, 6.618206, 21.079143], [5.860167, 7.904073, 21.99257], [3.333589, 4.559405, 0.477843], [5.561706, 5.83187, 1.367626], [7.786075, 7.128292, 2.310457], [3.33577, 4.539223, 3.252408], [5.561718, 5.831175, 3.955123], [7.863996, 6.975239, 5.160176], [3.489841, 6.81622, 16.085692], [3.498507, 4.230041, 15.376812], [5.702407, 5.536599, 14.429061], [3.49282, 6.812682, 13.517172], [3.488985, 4.23636, 12.607753], [5.711226, 5.535437, 11.687534], [3.487997, 6.820613, 10.777308], [3.488021, 4.244219, 9.853052], [5.709741, 5.543743, 8.959551], [3.48707, 6.820909, 8.033112], [3.479551, 4.262619, 7.099755], [5.711641, 5.542186, 6.381601], [3.564933, 1.570206, 17.299138], [5.88794, 2.785682, 18.535653], [8.070563, 4.057045, 19.233955], [3.624402, 1.467329, 20.172226], [5.85806, 2.764781, 21.102428], [8.080122, 4.041167, 21.998636], [5.556222, 0.695756, 0.487016], [7.792992, 1.974855, 1.376274], [10.012999, 3.267456, 2.306627], [5.563391, 0.678729, 3.24916], [7.789135, 1.976278, 3.95775], [10.092088, 3.117033, 5.160617], [5.762528, 2.970231, 16.050547], [10.166447, 8.099897, 15.369952], [7.948094, 1.660798, 14.427783], [5.731003, 2.958394, 13.491251], [10.16723, 8.108588, 12.607858], [7.946181, 1.666969, 11.68868], [5.71847, 2.961463, 10.765697], [5.713968, 0.389039, 9.853594], [7.94023, 1.682274, 8.95968], [5.71641, 2.962805, 8.0282], [5.707647, 0.401465, 7.100321], [7.939836, 1.680322, 6.383061], [5.784267, 5.426202, 17.311628], [8.075456, 6.578675, 18.513115], [10.297503, 7.913819, 19.20029], [5.844362, 5.3339, 20.165938], [8.076868, 6.610131, 21.097385], [10.300556, 7.90437, 21.993604], [7.779286, 4.558277, 0.477614], [10.01773, 5.82808, 1.375167], [12.239471, 7.127635, 2.31158], [7.791473, 4.538842, 3.251288], [10.015496, 5.833603, 3.958594], [12.321967, 6.974078, 5.162038], [7.950868, 6.754933, 16.029059], [7.957685, 4.227103, 15.347313], [10.187807, 5.533178, 14.427597], [7.949606, 6.797825, 13.488814], [7.945533, 4.244663, 12.601599], [10.179419, 5.534488, 11.688518], [7.944408, 6.817787, 10.764217], [7.944699, 4.246421, 9.853469], [10.170107, 5.543326, 8.960383], [7.943072, 6.819457, 8.029539], [7.935346, 4.261228, 7.102289], [10.169053, 5.541987, 6.384317]]}}, {"cell": "Σ3(111) tilt boundary with one Au", "site": "in place of one Mo, 0.1 Å from site 1, with like sites only 2.45 Å apart, 11 neighbours at 2.54–3.00 Å and the next at 4.07", "energy_from_the_grain_eV": -1.04, "k_mesh": [5, 5, 2], "energy_eV": -485067.08157277224, "stress_GPa": [[1.9894, 0.0165, 0.0406], [0.0165, 2.0503, -0.0945], [0.0406, -0.0945, 0.5897]], "total_site_moment_bohr_magnetons": 0.0, "start_made_by": "relaxation in the learned potential PET-OMat", "start_angstrom": {"symbols": ["Mo", "Mo", "Mo", "Mo", "Mo", "Mo", "Mo", "Mo", "Mo", "Mo", "Mo", "Mo", "Mo", "Mo", "Mo", "Mo", "Mo", "Mo", "Mo", "Mo", "Mo", "Mo", "Mo", "Mo", "Mo", "Mo", "Mo", "Mo", "Mo", "Mo", "Mo", "Mo", "Mo", "Mo", "Mo", "Mo", "Mo", "Mo", "Mo", "Mo", "Mo", "Mo", "Mo", "Mo", "Mo", "Mo", "Mo", "Mo", "Mo", "Mo", "Mo", "Mo", "Mo", "Mo", "Mo", "Mo", "Mo", "Mo", "Mo", "Mo", "Mo", "Mo", "Mo", "Mo", "Mo", "Mo", "Mo", "Mo", "Mo", "Mo", "Mo", "Mo", "Mo", "Mo", "Mo", "Mo", "Mo", "Mo", "Mo", "Mo", "Mo", "Mo", "Au", "Mo", "Mo", "Mo", "Mo", "Mo", "Mo", "Mo", "Mo", "Mo", "Mo", "Mo", "Mo", "Mo"], "cell": [[8.912657, 0.0, 0.0], [4.456328, 7.718587, 0.0], [-1.931076, 0.771859, 22.430559]], "positions": [[-0.898392, 1.564145, 17.300958], [1.420351, 2.710026, 18.507843], [3.64308, 4.004208, 19.211883], [-0.805814, 1.417477, 20.155641], [1.411109, 2.709953, 21.091336], [3.648847, 3.99124, 21.992481], [1.124933, 0.644125, 0.488771], [3.350732, 1.921539, 1.373307], [5.5803, 3.220082, 2.270552], [1.127846, 0.637355, 3.248058], [3.357714, 1.938386, 3.95465], [5.636552, 3.109504, 5.19691], [1.241662, 2.996129, 16.082389], [5.702359, 8.13673, 15.359718], [3.467484, 1.716999, 14.434909], [1.243829, 2.993327, 13.504808], [5.695999, 8.147653, 12.609951], [3.468855, 1.715886, 11.700303], [1.241571, 3.001532, 10.772095], [1.240238, 0.429023, 9.868173], [3.46761, 1.725293, 8.967039], [1.242392, 3.005437, 8.0355], [1.232586, 0.441645, 7.138549], [3.462396, 1.704718, 6.390525], [1.331549, 5.422563, 17.299289], [3.647598, 6.568111, 18.507702], [5.869395, 7.864797, 19.209667], [1.423451, 5.276287, 20.155439], [3.643527, 6.576736, 21.090828], [5.870633, 7.85444, 21.985298], [3.353002, 4.505291, 0.462751], [5.585508, 5.793615, 1.372521], [7.830714, 7.064995, 2.32529], [3.428282, 4.460752, 3.253074], [5.576719, 5.785711, 3.956595], [7.833552, 6.981385, 5.211676], [3.470213, 6.855617, 16.082468], [3.475542, 4.276398, 15.36153], [5.695123, 5.574487, 14.435145], [3.47211, 6.852256, 13.505078], [3.467907, 4.288285, 12.608574], [5.695903, 5.572913, 11.69979], [3.469403, 6.858717, 10.77244], [3.468567, 4.286218, 9.862734], [5.693354, 5.576301, 8.965009], [3.467712, 6.854963, 8.042588], [3.43945, 4.309263, 7.097707], [5.69918, 5.585763, 6.392817], [3.558296, 1.565608, 17.300241], [5.874835, 2.710168, 18.508341], [8.099152, 4.002616, 19.209075], [3.650323, 1.420149, 20.156644], [5.876116, 2.709696, 21.092133], [8.104715, 3.981826, 21.984899], [5.579629, 0.644849, 0.464973], [7.817291, 1.923592, 1.375526], [10.033524, 3.239504, 2.314659], [5.579013, 0.697022, 3.26453], [7.795822, 1.938423, 3.954703], [10.096041, 3.07966, 5.184602], [5.698514, 2.995894, 16.082974], [10.160823, 8.136562, 15.360333], [7.92338, 1.716105, 14.435925], [5.700007, 2.99348, 13.504867], [10.153035, 8.14708, 12.609215], [7.923803, 1.715287, 11.701164], [5.696907, 3.001097, 10.774758], [5.698009, 0.426869, 9.86817], [7.920228, 1.724457, 8.968764], [5.69829, 2.999942, 8.033713], [5.693968, 0.423902, 7.128967], [7.928849, 1.707771, 6.389142], [5.785103, 5.422281, 17.300118], [8.103466, 6.568657, 18.492724], [10.328744, 7.864727, 19.209688], [5.876898, 5.276026, 20.156448], [8.099692, 6.57187, 21.050354], [10.339842, 7.855161, 21.985552], [7.808325, 4.506117, 0.463452], [10.041094, 5.782937, 1.231594], [12.240911, 7.067517, 2.322035], [7.748475, 4.472343, 3.266295], [10.047843, 5.776355, 3.847296], [12.350787, 6.976243, 5.199257], [7.926744, 6.856182, 16.071835], [7.931569, 4.275917, 15.360684], [10.152496, 5.57475, 14.433514], [7.92801, 6.852605, 13.500922], [7.924993, 4.287809, 12.608692], [10.153171, 5.573674, 11.697812], [7.925089, 6.859426, 10.772306], [7.926662, 4.285797, 9.865268], [10.14976, 5.58059, 8.967639], [7.926374, 6.857102, 8.047023], [7.941647, 4.304901, 7.10947], [10.146316, 5.588354, 6.370214]]}, "relaxed_by_dft_angstrom": {"symbols": ["Mo", "Mo", "Mo", "Mo", "Mo", "Mo", "Mo", "Mo", "Mo", "Mo", "Mo", "Mo", "Mo", "Mo", "Mo", "Mo", "Mo", "Mo", "Mo", "Mo", "Mo", "Mo", "Mo", "Mo", "Mo", "Mo", "Mo", "Mo", "Mo", "Mo", "Mo", "Mo", "Mo", "Mo", "Mo", "Mo", "Mo", "Mo", "Mo", "Mo", "Mo", "Mo", "Mo", "Mo", "Mo", "Mo", "Mo", "Mo", "Mo", "Mo", "Mo", "Mo", "Mo", "Mo", "Mo", "Mo", "Mo", "Mo", "Mo", "Mo", "Mo", "Mo", "Mo", "Mo", "Mo", "Mo", "Mo", "Mo", "Mo", "Mo", "Mo", "Mo", "Mo", "Mo", "Mo", "Mo", "Mo", "Mo", "Mo", "Mo", "Mo", "Mo", "Au", "Mo", "Mo", "Mo", "Mo", "Mo", "Mo", "Mo", "Mo", "Mo", "Mo", "Mo", "Mo", "Mo"], "cell": [[8.912657, 0.0, 0.0], [4.456328, 7.718587, 0.0], [-1.931076, 0.771859, 22.430559]], "positions": [[-0.899554, 1.566726, 17.289863], [1.421763, 2.70563, 18.509429], [3.644633, 4.001403, 19.209312], [-0.804477, 1.41534, 20.151705], [1.413549, 2.713362, 21.090463], [3.649042, 3.991284, 21.993931], [1.125386, 0.643712, 0.497904], [3.341869, 1.915893, 1.376468], [5.579507, 3.221824, 2.272443], [1.123009, 0.643428, 3.295035], [3.357715, 1.950075, 3.946792], [5.636009, 3.115029, 5.208581], [1.239947, 2.996714, 16.086238], [5.703383, 8.136805, 15.356635], [3.466327, 1.719664, 14.435934], [1.243923, 2.993944, 13.503781], [5.694616, 8.148726, 12.61392], [3.468726, 1.714568, 11.69682], [1.239974, 2.999591, 10.774624], [1.238955, 0.42888, 9.866409], [3.465829, 1.722624, 8.968245], [1.244557, 3.001148, 8.023735], [1.232396, 0.439366, 7.137964], [3.467308, 1.689106, 6.376019], [1.330454, 5.423044, 17.293754], [3.649134, 6.565532, 18.50878], [5.869234, 7.86375, 19.21374], [1.425381, 5.273839, 20.150297], [3.642522, 6.573457, 21.088723], [5.866969, 7.855363, 21.980287], [3.349031, 4.510507, 0.463103], [5.585697, 5.806975, 1.375119], [7.836077, 7.067209, 2.341765], [3.425379, 4.465045, 3.246342], [5.574191, 5.782412, 3.947747], [7.862318, 6.9674, 5.23598], [3.469326, 6.859367, 16.085351], [3.475197, 4.277073, 15.362515], [5.692856, 5.575923, 14.435201], [3.472049, 6.852021, 13.504141], [3.467368, 4.289047, 12.60982], [5.695878, 5.573091, 11.695343], [3.469956, 6.860724, 10.775393], [3.465297, 4.284892, 9.861581], [5.693041, 5.576258, 8.966335], [3.470397, 6.849899, 8.035708], [3.444146, 4.302445, 7.094133], [5.70718, 5.585547, 6.378723], [3.559052, 1.562801, 17.297657], [5.876104, 2.706154, 18.510675], [8.099615, 3.998847, 19.212654], [3.651201, 1.416876, 20.151162], [5.873043, 2.71242, 21.091255], [8.105898, 3.977687, 21.982468], [5.577953, 0.640482, 0.462262], [7.822027, 1.920398, 1.3779], [10.031777, 3.247263, 2.317373], [5.576468, 0.708697, 3.286936], [7.794929, 1.947989, 3.943982], [10.097531, 3.106017, 5.19036], [5.697805, 2.998091, 16.085891], [10.159242, 8.137518, 15.35568], [7.922684, 1.717842, 14.436994], [5.698796, 2.994763, 13.50417], [10.151593, 8.149509, 12.612021], [7.922668, 1.714867, 11.698156], [5.696043, 3.001395, 10.770805], [5.698562, 0.423032, 9.865559], [7.922518, 1.721303, 8.971034], [5.69801, 2.996531, 8.031676], [5.69706, 0.416648, 7.138059], [7.930258, 1.698123, 6.375436], [5.787406, 5.423161, 17.296775], [8.105692, 6.564079, 18.491708], [10.331078, 7.864308, 19.212158], [5.877674, 5.274341, 20.151098], [8.099677, 6.571932, 21.05467], [10.345168, 7.855643, 21.981941], [7.811044, 4.51277, 0.461807], [10.035799, 5.792209, 1.223103], [12.234886, 7.071953, 2.329454], [7.745196, 4.475294, 3.26973], [10.051686, 5.778032, 3.824109], [12.329757, 6.966527, 5.212131], [7.925953, 6.857717, 16.071236], [7.931135, 4.276964, 15.357652], [10.152581, 5.575593, 14.435035], [7.927241, 6.85249, 13.499986], [7.922518, 4.28874, 12.611031], [10.152105, 5.574618, 11.693382], [7.922331, 6.860756, 10.775668], [7.929569, 4.283753, 9.863187], [10.151539, 5.576377, 8.978739], [7.926514, 6.853227, 8.044803], [7.941629, 4.297877, 7.113752], [10.144726, 5.5879, 6.355422]]}}, {"cell": "Σ3(111) tilt boundary with one Au", "site": "in place of one Mo, 0.4 Å from site 2, 3 neighbours at 2.66–2.70 Å and the next at 2.89", "energy_from_the_grain_eV": -0.754, "k_mesh": [5, 5, 2], "energy_eV": -485066.7966109844, "stress_GPa": [[1.8535, -0.0168, 0.1923], [-0.0168, 1.7754, -0.3483], [0.1923, -0.3483, 0.8462]], "total_site_moment_bohr_magnetons": 0.0, "start_made_by": "relaxation in the learned potential PET-OMat", "start_angstrom": {"symbols": ["Mo", "Mo", "Mo", "Mo", "Mo", "Mo", "Mo", "Mo", "Mo", "Mo", "Mo", "Mo", "Mo", "Mo", "Mo", "Mo", "Mo", "Mo", "Mo", "Mo", "Mo", "Mo", "Mo", "Mo", "Mo", "Mo", "Mo", "Mo", "Mo", "Mo", "Mo", "Mo", "Mo", "Mo", "Mo", "Mo", "Mo", "Mo", "Mo", "Mo", "Mo", "Mo", "Mo", "Mo", "Mo", "Mo", "Mo", "Mo", "Mo", "Mo", "Mo", "Mo", "Mo", "Mo", "Mo", "Mo", "Mo", "Mo", "Mo", "Mo", "Mo", "Mo", "Mo", "Mo", "Mo", "Mo", "Mo", "Mo", "Mo", "Mo", "Mo", "Mo", "Mo", "Mo", "Mo", "Mo", "Mo", "Mo", "Mo", "Mo", "Mo", "Au", "Mo", "Mo", "Mo", "Mo", "Mo", "Mo", "Mo", "Mo", "Mo", "Mo", "Mo", "Mo", "Mo", "Mo"], "cell": [[8.912657, 0.0, 0.0], [4.456328, 7.718587, 0.0], [-1.931076, 0.771859, 22.430559]], "positions": [[-0.897871, 1.565705, 17.301965], [1.413774, 2.71648, 18.507298], [3.638262, 4.011341, 19.217821], [-0.815328, 1.423312, 20.158199], [1.41035, 2.719058, 21.088831], [3.64013, 3.996331, 21.998783], [1.123325, 0.655372, 0.458886], [3.351568, 1.932177, 1.371632], [5.570901, 3.225368, 2.305808], [1.116482, 0.632488, 3.230902], [3.348174, 1.936507, 3.952219], [5.626361, 3.094582, 5.15713], [1.245935, 2.991566, 16.078841], [5.707143, 8.13109, 15.356945], [3.470895, 1.710827, 14.430222], [1.247784, 2.987741, 13.500123], [5.700344, 8.141454, 12.602099], [3.471934, 1.709274, 11.691079], [1.245311, 2.99458, 10.764697], [1.243268, 0.420388, 9.853727], [3.469704, 1.716064, 8.954302], [1.245096, 2.993335, 8.03126], [1.237117, 0.431975, 7.101657], [3.467523, 1.718231, 6.380488], [1.329223, 5.422728, 17.301324], [3.650101, 6.571813, 18.506232], [5.865603, 7.86955, 19.217788], [1.416222, 5.288364, 20.157828], [3.636492, 6.579669, 21.084959], [5.871357, 7.861526, 21.998666], [3.347123, 4.506347, 0.457975], [5.586511, 5.787954, 1.353052], [7.802184, 7.086836, 2.310078], [3.354853, 4.511719, 3.228045], [5.510773, 5.832171, 3.932888], [7.870295, 7.000064, 5.159569], [3.472507, 6.851246, 16.079107], [3.479071, 4.272132, 15.356563], [5.699281, 5.570175, 14.430664], [3.475612, 6.847344, 13.499826], [3.47239, 4.282658, 12.602045], [5.700059, 5.568527, 11.692256], [3.473014, 6.853704, 10.764553], [3.473145, 4.282695, 9.853333], [5.699324, 5.573947, 8.953795], [3.47301, 6.853963, 8.027091], [3.466958, 4.293134, 7.099059], [5.698876, 5.571889, 6.377688], [3.557266, 1.565245, 17.302386], [5.869915, 2.725112, 18.505939], [8.09331, 4.011248, 19.218339], [3.648132, 1.422975, 20.158038], [5.866567, 2.718794, 21.084474], [8.102677, 3.996488, 21.999041], [5.571349, 0.655214, 0.459127], [7.807053, 1.944864, 1.359346], [10.036612, 3.224447, 2.301726], [5.591815, 0.632481, 3.232625], [7.804971, 1.842526, 3.936523], [10.101347, 3.103592, 5.151097], [5.702046, 2.990488, 16.076982], [10.163668, 8.13139, 15.356151], [7.92795, 1.710608, 14.430523], [5.703532, 2.987935, 13.499221], [10.156535, 8.141824, 12.601424], [7.928422, 1.709238, 11.693035], [5.700817, 2.994629, 10.763897], [5.702833, 0.42043, 9.853534], [7.925812, 1.71799, 8.956038], [5.701083, 2.992318, 8.030768], [5.697772, 0.431248, 7.100119], [7.927721, 1.71876, 6.378725], [5.787049, 5.422773, 17.298916], [8.089747, 6.571825, 18.50589], [10.321807, 7.870501, 19.202547], [5.873135, 5.283528, 20.183707], [8.095477, 6.57909, 21.084469], [10.327006, 7.858438, 21.994533], [7.802927, 4.514748, 0.474786], [10.026231, 5.787488, 1.356657], [12.25884, 7.08352, 2.259901], [7.820733, 4.478367, 3.729015], [10.104181, 5.835396, 3.93626], [12.322055, 6.97511, 5.153168], [7.931839, 6.851546, 16.077542], [7.935471, 4.272102, 15.356502], [10.155912, 5.569488, 14.430076], [7.932014, 6.847702, 13.499387], [7.928142, 4.282761, 12.603129], [10.156572, 5.568375, 11.692855], [7.929316, 6.854191, 10.763259], [7.929196, 4.281327, 9.858344], [10.152345, 5.574057, 8.954301], [7.929961, 6.855902, 8.030435], [7.923147, 4.293171, 7.09844], [10.152742, 5.570548, 6.378419]]}, "relaxed_by_dft_angstrom": {"symbols": ["Mo", "Mo", "Mo", "Mo", "Mo", "Mo", "Mo", "Mo", "Mo", "Mo", "Mo", "Mo", "Mo", "Mo", "Mo", "Mo", "Mo", "Mo", "Mo", "Mo", "Mo", "Mo", "Mo", "Mo", "Mo", "Mo", "Mo", "Mo", "Mo", "Mo", "Mo", "Mo", "Mo", "Mo", "Mo", "Mo", "Mo", "Mo", "Mo", "Mo", "Mo", "Mo", "Mo", "Mo", "Mo", "Mo", "Mo", "Mo", "Mo", "Mo", "Mo", "Mo", "Mo", "Mo", "Mo", "Mo", "Mo", "Mo", "Mo", "Mo", "Mo", "Mo", "Mo", "Mo", "Mo", "Mo", "Mo", "Mo", "Mo", "Mo", "Mo", "Mo", "Mo", "Mo", "Mo", "Mo", "Mo", "Mo", "Mo", "Mo", "Mo", "Au", "Mo", "Mo", "Mo", "Mo", "Mo", "Mo", "Mo", "Mo", "Mo", "Mo", "Mo", "Mo", "Mo", "Mo"], "cell": [[8.912657, 0.0, 0.0], [4.456328, 7.718587, 0.0], [-1.931076, 0.771859, 22.430559]], "positions": [[-0.896595, 1.567568, 17.301875], [1.413631, 2.713795, 18.503977], [3.637478, 4.00553, 19.216783], [-0.81534, 1.419141, 20.151572], [1.4137, 2.713582, 21.085545], [3.643027, 3.988038, 21.989184], [1.128613, 0.646052, 0.46214], [3.354433, 1.923803, 1.346316], [5.576152, 3.21333, 2.314443], [1.130541, 0.628311, 3.202256], [3.354191, 1.93132, 3.967975], [5.639837, 3.113685, 5.140986], [1.247361, 2.991282, 16.076895], [5.706959, 8.130677, 15.35854], [3.470495, 1.712237, 14.429745], [1.246396, 2.991307, 13.501027], [5.69749, 8.145055, 12.606339], [3.469645, 1.713202, 11.693473], [1.24253, 3.001221, 10.771791], [1.237694, 0.429586, 9.855656], [3.464577, 1.723504, 8.972228], [1.241969, 3.004518, 8.024486], [1.231855, 0.439722, 7.119625], [3.464188, 1.720862, 6.402405], [1.329477, 5.423864, 17.30017], [3.653366, 6.569043, 18.506579], [5.868127, 7.869999, 19.219076], [1.417699, 5.28757, 20.15031], [3.638168, 6.574272, 21.082298], [5.875861, 7.856918, 21.987101], [3.352428, 4.499526, 0.460296], [5.598173, 5.777499, 1.354137], [7.808396, 7.075609, 2.325438], [3.358522, 4.49483, 3.194647], [5.504295, 5.818773, 3.935568], [7.867579, 6.977512, 5.159717], [3.469179, 6.852886, 16.080109], [3.479965, 4.273268, 15.35886], [5.699604, 5.57138, 14.434319], [3.475215, 6.849331, 13.498489], [3.47059, 4.286271, 12.606266], [5.699579, 5.572261, 11.692712], [3.470054, 6.858902, 10.772383], [3.46793, 4.291873, 9.854798], [5.692516, 5.582815, 8.954536], [3.468861, 6.862187, 8.013224], [3.463495, 4.301277, 7.10968], [5.699478, 5.587977, 6.375836], [3.555386, 1.567845, 17.29953], [5.871197, 2.727258, 18.507714], [8.097269, 4.006635, 19.216741], [3.650812, 1.419199, 20.150519], [5.869938, 2.712031, 21.086533], [8.106004, 3.989614, 21.99004], [5.574995, 0.646595, 0.464432], [7.810649, 1.949015, 1.369702], [10.046107, 3.210246, 2.303544], [5.587097, 0.6282, 3.205085], [7.818859, 1.819104, 3.945397], [10.085309, 3.118605, 5.131872], [5.700827, 2.98624, 16.07814], [10.163778, 8.132968, 15.354439], [7.927493, 1.713141, 14.432004], [5.703024, 2.992379, 13.501247], [10.155482, 8.145216, 12.605492], [7.925919, 1.715679, 11.694248], [5.695951, 3.00188, 10.771132], [5.69837, 0.429636, 9.855112], [7.922638, 1.722205, 8.964354], [5.691259, 3.005806, 8.026369], [5.691934, 0.440166, 7.129267], [7.916071, 1.736966, 6.389078], [5.786371, 5.423908, 17.304964], [8.085888, 6.567441, 18.505768], [10.322349, 7.868269, 19.198434], [5.87453, 5.279305, 20.1792], [8.100494, 6.573734, 21.084208], [10.329039, 7.854452, 21.997794], [7.80537, 4.508262, 0.470338], [10.020295, 5.775481, 1.362764], [12.264443, 7.075258, 2.27637], [7.82561, 4.469107, 3.665191], [10.129763, 5.817722, 3.943057], [12.321704, 6.971482, 5.147573], [7.935787, 6.854939, 16.077754], [7.934908, 4.272529, 15.362129], [10.154733, 5.570281, 14.430945], [7.930168, 6.8485, 13.501327], [7.925739, 4.285708, 12.60642], [10.151814, 5.572041, 11.693385], [7.924976, 6.860625, 10.771606], [7.9245, 4.288339, 9.848996], [10.15117, 5.581366, 8.959609], [7.922406, 6.866883, 8.032813], [7.921924, 4.292917, 7.110181], [10.137485, 5.588848, 6.386284]]}}, {"cell": "clean Σ5(310) tilt boundary", "k_mesh": [4, 3, 2], "energy_eV": -536478.7036538422, "stress_GPa": [[3.341, 0.0, -0.0], [0.0, 1.9473, -0.0], [-0.0, -0.0, 0.4191]], "total_site_moment_bohr_magnetons": 0.0, "start_made_by": "relaxation in the learned potential PET-OMat", "start_angstrom": {"symbols": ["Mo", "Mo", "Mo", "Mo", "Mo", "Mo", "Mo", "Mo", "Mo", "Mo", "Mo", "Mo", "Mo", "Mo", "Mo", "Mo", "Mo", "Mo", "Mo", "Mo", "Mo", "Mo", "Mo", "Mo", "Mo", "Mo", "Mo", "Mo", "Mo", "Mo", "Mo", "Mo", "Mo", "Mo", "Mo", "Mo", "Mo", "Mo", "Mo", "Mo", "Mo", "Mo", "Mo", "Mo", "Mo", "Mo", "Mo", "Mo", "Mo", "Mo", "Mo", "Mo", "Mo", "Mo", "Mo", "Mo", "Mo", "Mo", "Mo", "Mo", "Mo", "Mo", "Mo", "Mo", "Mo", "Mo", "Mo", "Mo", "Mo", "Mo", "Mo", "Mo", "Mo", "Mo", "Mo", "Mo", "Mo", "Mo", "Mo", "Mo", "Mo", "Mo", "Mo", "Mo", "Mo", "Mo", "Mo", "Mo", "Mo", "Mo", "Mo", "Mo", "Mo", "Mo", "Mo", "Mo", "Mo", "Mo", "Mo", "Mo", "Mo", "Mo", "Mo", "Mo", "Mo", "Mo", "Mo", "Mo"], "cell": [[9.4533, 0.0, 0.0], [0.0, 9.964653, 0.0], [0.0, 0.0, 18.447028]], "positions": [[1.595761, 3.231498, 14.533209], [3.253524, 1.236072, 15.439747], [3.229547, 4.246029, 16.446156], [1.664673, 2.236497, 17.459469], [0.089123, 0.262707, 18.42249], [3.229547, 3.235501, 0.988775], [1.677974, 1.263132, 1.995184], [1.595761, 4.250032, 2.901722], [3.5426, 2.213315, 4.105708], [1.96705, 0.285889, 13.329222], [2.338338, 3.231498, 12.125236], [0.680576, 1.236072, 11.218698], [3.855652, 4.246029, 10.212289], [2.269427, 2.236497, 9.198976], [0.693877, 0.262707, 8.235955], [3.855652, 3.235501, 7.222642], [2.256126, 1.263132, 6.216233], [2.338338, 4.250032, 5.309695], [3.171311, 8.213825, 14.533209], [4.829074, 6.218399, 15.439747], [4.805097, 9.228356, 16.446156], [3.240223, 7.218823, 17.459469], [1.664673, 5.245033, 18.42249], [4.805097, 8.217828, 0.988775], [3.253524, 6.245458, 1.995184], [3.171311, 9.232358, 2.901722], [5.11815, 7.195641, 4.105708], [3.5426, 5.268216, 13.329222], [3.913888, 8.213825, 12.125236], [2.256126, 6.218399, 11.218698], [5.431202, 9.228356, 10.212289], [3.844977, 7.218823, 9.198976], [2.269427, 5.245033, 8.235955], [5.431202, 8.217828, 7.222642], [3.831676, 6.245458, 6.216233], [3.913888, 9.232358, 5.309695], [4.746861, 3.231498, 14.533209], [6.404624, 1.236072, 15.439747], [6.380647, 4.246029, 16.446156], [4.815773, 2.236497, 17.459469], [3.240223, 0.262707, 18.42249], [6.380647, 3.235501, 0.988775], [4.829074, 1.263132, 1.995184], [4.746861, 4.250032, 2.901722], [6.6937, 2.213315, 4.105708], [5.11815, 0.285889, 13.329222], [5.489438, 3.231498, 12.125236], [3.831676, 1.236072, 11.218698], [7.006752, 4.246029, 10.212289], [5.420527, 2.236497, 9.198976], [3.844977, 0.262707, 8.235955], [7.006752, 3.235501, 7.222642], [5.407226, 1.263132, 6.216233], [5.489438, 4.250032, 5.309695], [6.322411, 8.213825, 14.533209], [7.980174, 6.218399, 15.439747], [7.956197, 9.228356, 16.446156], [6.391323, 7.218823, 17.459469], [4.815773, 5.245033, 18.42249], [7.956197, 8.217828, 0.988775], [6.404624, 6.245458, 1.995184], [6.322411, 9.232358, 2.901722], [8.26925, 7.195641, 4.105708], [6.6937, 5.268216, 13.329222], [7.064988, 8.213825, 12.125236], [5.407226, 6.218399, 11.218698], [8.582302, 9.228356, 10.212289], [6.996077, 7.218823, 9.198976], [5.420527, 5.245033, 8.235955], [8.582302, 8.217828, 7.222642], [6.982776, 6.245458, 6.216233], [7.064988, 9.232358, 5.309695], [7.897961, 3.231498, 14.533209], [0.102424, 1.236072, 15.439747], [0.078447, 4.246029, 16.446156], [7.966873, 2.236497, 17.459469], [6.391323, 0.262707, 18.42249], [0.078447, 3.235501, 0.988775], [7.980174, 1.263132, 1.995184], [7.897961, 4.250032, 2.901722], [0.3915, 2.213315, 4.105708], [8.26925, 0.285889, 13.329222], [8.640538, 3.231498, 12.125236], [6.982776, 1.236072, 11.218698], [0.704552, 4.246029, 10.212289], [8.571627, 2.236497, 9.198976], [6.996077, 0.262707, 8.235955], [0.704552, 3.235501, 7.222642], [8.558326, 1.263132, 6.216233], [8.640538, 4.250032, 5.309695], [0.020211, 8.213825, 14.533209], [1.677974, 6.218399, 15.439747], [1.653997, 9.228356, 16.446156], [0.089123, 7.218823, 17.459469], [7.966873, 5.245033, 18.42249], [1.653997, 8.217828, 0.988775], [0.102424, 6.245458, 1.995184], [0.020211, 9.232358, 2.901722], [1.96705, 7.195641, 4.105708], [0.3915, 5.268216, 13.329222], [0.762788, 8.213825, 12.125236], [8.558326, 6.218399, 11.218698], [2.280102, 9.228356, 10.212289], [0.693877, 7.218823, 9.198976], [8.571627, 5.245033, 8.235955], [2.280102, 8.217828, 7.222642], [0.680576, 6.245458, 6.216233], [0.762788, 9.232358, 5.309695]]}, "relaxed_by_dft_angstrom": {"symbols": ["Mo", "Mo", "Mo", "Mo", "Mo", "Mo", "Mo", "Mo", "Mo", "Mo", "Mo", "Mo", "Mo", "Mo", "Mo", "Mo", "Mo", "Mo", "Mo", "Mo", "Mo", "Mo", "Mo", "Mo", "Mo", "Mo", "Mo", "Mo", "Mo", "Mo", "Mo", "Mo", "Mo", "Mo", "Mo", "Mo", "Mo", "Mo", "Mo", "Mo", "Mo", "Mo", "Mo", "Mo", "Mo", "Mo", "Mo", "Mo", "Mo", "Mo", "Mo", "Mo", "Mo", "Mo", "Mo", "Mo", "Mo", "Mo", "Mo", "Mo", "Mo", "Mo", "Mo", "Mo", "Mo", "Mo", "Mo", "Mo", "Mo", "Mo", "Mo", "Mo", "Mo", "Mo", "Mo", "Mo", "Mo", "Mo", "Mo", "Mo", "Mo", "Mo", "Mo", "Mo", "Mo", "Mo", "Mo", "Mo", "Mo", "Mo", "Mo", "Mo", "Mo", "Mo", "Mo", "Mo", "Mo", "Mo", "Mo", "Mo", "Mo", "Mo", "Mo", "Mo", "Mo", "Mo", "Mo", "Mo"], "cell": [[9.4533, 0.0, 0.0], [0.0, 9.964653, 0.0], [0.0, 0.0, 18.447028]], "positions": [[1.545399, 3.231397, 14.525687], [3.215386, 1.236383, 15.444027], [3.210681, 4.246553, 16.451432], [1.638104, 2.239576, 17.453276], [0.062554, 0.259628, 18.428683], [3.210681, 3.234977, 0.983498], [1.639836, 1.262821, 1.990903], [1.545399, 4.250133, 2.909244], [3.5426, 2.216938, 4.105708], [1.96705, 0.282266, 13.329222], [2.388701, 3.231397, 12.132758], [0.718713, 1.236383, 11.214417], [3.874518, 4.246553, 10.207012], [2.295996, 2.239576, 9.205169], [0.720446, 0.259628, 8.229762], [3.874518, 3.234977, 7.227918], [2.294263, 1.262821, 6.220513], [2.388701, 4.250133, 5.302173], [3.120949, 8.213724, 14.525687], [4.790936, 6.218709, 15.444027], [4.786231, 9.22888, 16.451432], [3.213654, 7.221902, 17.453276], [1.638104, 5.241955, 18.428683], [4.786231, 8.217304, 0.983498], [3.215386, 6.245147, 1.990903], [3.120949, 9.23246, 2.909244], [5.11815, 7.199264, 4.105708], [3.5426, 5.264593, 13.329222], [3.964251, 8.213724, 12.132758], [2.294263, 6.218709, 11.214417], [5.450068, 9.22888, 10.207012], [3.871546, 7.221902, 9.205169], [2.295996, 5.241955, 8.229762], [5.450068, 8.217304, 7.227918], [3.869813, 6.245147, 6.220513], [3.964251, 9.23246, 5.302173], [4.696499, 3.231397, 14.525687], [6.366486, 1.236383, 15.444027], [6.361781, 4.246553, 16.451432], [4.789204, 2.239576, 17.453276], [3.213654, 0.259628, 18.428683], [6.361781, 3.234977, 0.983498], [4.790936, 1.262821, 1.990903], [4.696499, 4.250133, 2.909244], [6.6937, 2.216938, 4.105708], [5.11815, 0.282266, 13.329222], [5.539801, 3.231397, 12.132758], [3.869813, 1.236383, 11.214417], [7.025618, 4.246553, 10.207012], [5.447096, 2.239576, 9.205169], [3.871546, 0.259628, 8.229762], [7.025618, 3.234977, 7.227918], [5.445363, 1.262821, 6.220513], [5.539801, 4.250133, 5.302173], [6.272049, 8.213724, 14.525687], [7.942036, 6.218709, 15.444027], [7.937331, 9.22888, 16.451432], [6.364754, 7.221902, 17.453276], [4.789204, 5.241955, 18.428683], [7.937331, 8.217304, 0.983498], [6.366486, 6.245147, 1.990903], [6.272049, 9.23246, 2.909244], [8.26925, 7.199264, 4.105708], [6.6937, 5.264593, 13.329222], [7.115351, 8.213724, 12.132758], [5.445363, 6.218709, 11.214417], [8.601168, 9.22888, 10.207012], [7.022646, 7.221902, 9.205169], [5.447096, 5.241955, 8.229762], [8.601168, 8.217304, 7.227918], [7.020913, 6.245147, 6.220513], [7.115351, 9.23246, 5.302173], [7.847599, 3.231397, 14.525687], [0.064286, 1.236383, 15.444027], [0.059581, 4.246553, 16.451432], [7.940304, 2.239576, 17.453276], [6.364754, 0.259628, 18.428683], [0.059581, 3.234977, 0.983498], [7.942036, 1.262821, 1.990903], [7.847599, 4.250133, 2.909244], [0.3915, 2.216938, 4.105708], [8.26925, 0.282266, 13.329222], [8.690901, 3.231397, 12.132758], [7.020913, 1.236383, 11.214417], [0.723418, 4.246553, 10.207012], [8.598196, 2.239576, 9.205169], [7.022646, 0.259628, 8.229762], [0.723418, 3.234977, 7.227918], [8.596463, 1.262821, 6.220513], [8.690901, 4.250133, 5.302173], [-0.030151, 8.213724, 14.525687], [1.639836, 6.218709, 15.444027], [1.635131, 9.22888, 16.451432], [0.062554, 7.221902, 17.453276], [7.940304, 5.241955, 18.428683], [1.635131, 8.217304, 0.983498], [0.064286, 6.245147, 1.990903], [-0.030151, 9.23246, 2.909244], [1.96705, 7.199264, 4.105708], [0.3915, 5.264593, 13.329222], [0.813151, 8.213724, 12.132758], [8.596463, 6.218709, 11.214417], [2.298968, 9.22888, 10.207012], [0.720446, 7.221902, 9.205169], [8.598196, 5.241955, 8.229762], [2.298968, 8.217304, 7.227918], [0.718713, 6.245147, 6.220513], [0.813151, 9.23246, 5.302173]]}}, {"cell": "Σ5(310) tilt boundary with one Au", "site": "in place of one Mo, 0.2 Å from site 1, 14 neighbours at 2.66–3.39 Å and the next at 4.03", "energy_from_the_grain_eV": -0.937, "k_mesh": [4, 3, 2], "energy_eV": -544674.1854666567, "stress_GPa": [[3.2526, -0.0, 0.1782], [-0.0, 1.9614, -0.0], [0.1782, -0.0, 0.0121]], "total_site_moment_bohr_magnetons": 0.0, "start_made_by": "relaxation in the learned potential PET-OMat", "start_angstrom": {"symbols": ["Mo", "Mo", "Mo", "Mo", "Mo", "Mo", "Mo", "Mo", "Mo", "Mo", "Mo", "Mo", "Mo", "Mo", "Mo", "Mo", "Mo", "Mo", "Mo", "Mo", "Mo", "Mo", "Mo", "Mo", "Mo", "Mo", "Mo", "Mo", "Mo", "Mo", "Mo", "Mo", "Mo", "Mo", "Mo", "Mo", "Mo", "Mo", "Mo", "Mo", "Mo", "Mo", "Mo", "Mo", "Au", "Mo", "Mo", "Mo", "Mo", "Mo", "Mo", "Mo", "Mo", "Mo", "Mo", "Mo", "Mo", "Mo", "Mo", "Mo", "Mo", "Mo", "Mo", "Mo", "Mo", "Mo", "Mo", "Mo", "Mo", "Mo", "Mo", "Mo", "Mo", "Mo", "Mo", "Mo", "Mo", "Mo", "Mo", "Mo", "Mo", "Mo", "Mo", "Mo", "Mo", "Mo", "Mo", "Mo", "Mo", "Mo", "Mo", "Mo", "Mo", "Mo", "Mo", "Mo", "Mo", "Mo", "Mo", "Mo", "Mo", "Mo", "Mo", "Mo", "Mo", "Mo", "Mo", "Mo"], "cell": [[9.4533, 0.0, 0.0], [0.0, 9.964653, 0.0], [0.0, 0.0, 18.447028]], "positions": [[1.553066, 3.235727, 14.531036], [3.223245, 1.238432, 15.446704], [3.219871, 4.250441, 16.455814], [1.650118, 2.243145, 17.457959], [0.088202, 0.256339, 18.416311], [3.222376, 3.237631, 0.987353], [1.650227, 1.270172, 2.001789], [1.562312, 4.244446, 2.914165], [3.56631, 2.234143, 4.12407], [1.968191, 0.283878, 13.334998], [2.383317, 3.235727, 12.138959], [0.713138, 1.238432, 11.223291], [3.867636, 4.250803, 10.215473], [2.286266, 2.243145, 9.212037], [0.711595, 0.258801, 8.238593], [3.865656, 3.240394, 7.241553], [2.286156, 1.270172, 6.221178], [2.374072, 4.244446, 5.308803], [3.128206, 8.215712, 14.533411], [4.798051, 6.221387, 15.44902], [4.796163, 9.230928, 16.456991], [3.224585, 7.222837, 17.460055], [1.650639, 5.244815, 18.438429], [4.801515, 8.215821, 0.991775], [3.232968, 6.24348, 2.005937], [3.132626, 9.239952, 2.917709], [5.120931, 7.214388, 4.110286], [3.54291, 5.269524, 13.33469], [3.95712, 8.214864, 12.137575], [2.287976, 6.22034, 11.219579], [5.442677, 9.230743, 10.21681], [3.8609, 7.222878, 9.210633], [2.285745, 5.244815, 8.231567], [5.440359, 8.214807, 7.238007], [3.854127, 6.252673, 6.222102], [3.959246, 9.243932, 5.321751], [4.700602, 3.235987, 14.529483], [6.374364, 1.240315, 15.441097], [6.370953, 4.249701, 16.45574], [4.800563, 2.244424, 17.446966], [3.224788, 0.258801, 18.431402], [6.371103, 3.244308, 0.971499], [4.77578, 1.262559, 1.956023], [4.70886, 4.263103, 2.919579], [6.694841, 2.052215, 4.111484], [5.118264, 0.280859, 13.334866], [5.536368, 3.237273, 12.143743], [3.862925, 1.239409, 11.227958], [7.018729, 4.249701, 10.214254], [5.436748, 2.246188, 9.231925], [3.848182, 0.256339, 8.253684], [7.018578, 3.244308, 7.251468], [5.4174, 1.254735, 6.315666], [5.521951, 4.282284, 5.337196], [6.279004, 8.214484, 14.530605], [7.950581, 6.221995, 15.448405], [7.947005, 9.230743, 16.453184], [6.376098, 7.223252, 17.458209], [4.801497, 5.245535, 18.432098], [7.949323, 8.214807, 0.984959], [6.383557, 6.249038, 2.001043], [6.286475, 9.239631, 2.899577], [8.268751, 7.214388, 4.112681], [6.694841, 5.270798, 13.334998], [7.11068, 8.214484, 12.13939], [5.439102, 6.221995, 11.221589], [8.593519, 9.230928, 10.213003], [7.013586, 7.223252, 9.211786], [5.435818, 5.244538, 8.23889], [8.588167, 8.215821, 7.231191], [7.006126, 6.249038, 6.221924], [7.103209, 9.239631, 5.323391], [7.853315, 3.237273, 14.526252], [0.073457, 1.239409, 15.442037], [0.068746, 4.250803, 16.454522], [7.952935, 2.246188, 17.438071], [6.380476, 0.263491, 18.419865], [0.070726, 3.240394, 0.981414], [7.972283, 1.254735, 1.9073], [7.867733, 4.282284, 2.885771], [0.370072, 2.234143, 4.098898], [8.271418, 0.280859, 13.335129], [8.689082, 3.235987, 12.140513], [7.015319, 1.240315, 11.228898], [0.716511, 4.250441, 10.21418], [8.58912, 2.244424, 9.223029], [7.009208, 0.263491, 8.250131], [0.714006, 3.237631, 7.235613], [8.613903, 1.262559, 6.266944], [8.680823, 4.263103, 5.303388], [-0.020737, 8.214864, 14.53242], [1.648407, 6.22034, 15.450416], [1.645724, 9.229501, 16.448835], [0.075484, 7.222878, 17.459362], [7.953866, 5.244538, 18.431105], [1.650376, 8.224595, 0.987143], [0.082255, 6.252673, 2.000864], [-0.022862, 9.243932, 2.901216], [1.968191, 7.208395, 4.111484], [0.393472, 5.269524, 13.335306], [0.808177, 8.215712, 12.136584], [8.591631, 6.221387, 11.220975], [2.290657, 9.229501, 10.221159], [0.711799, 7.222837, 9.20994], [8.588187, 5.245535, 8.237898], [2.286006, 8.224595, 7.235823], [0.703415, 6.24348, 6.217029], [0.803758, 9.239952, 5.305259]]}, "relaxed_by_dft_angstrom": {"symbols": ["Mo", "Mo", "Mo", "Mo", "Mo", "Mo", "Mo", "Mo", "Mo", "Mo", "Mo", "Mo", "Mo", "Mo", "Mo", "Mo", "Mo", "Mo", "Mo", "Mo", "Mo", "Mo", "Mo", "Mo", "Mo", "Mo", "Mo", "Mo", "Mo", "Mo", "Mo", "Mo", "Mo", "Mo", "Mo", "Mo", "Mo", "Mo", "Mo", "Mo", "Mo", "Mo", "Mo", "Mo", "Au", "Mo", "Mo", "Mo", "Mo", "Mo", "Mo", "Mo", "Mo", "Mo", "Mo", "Mo", "Mo", "Mo", "Mo", "Mo", "Mo", "Mo", "Mo", "Mo", "Mo", "Mo", "Mo", "Mo", "Mo", "Mo", "Mo", "Mo", "Mo", "Mo", "Mo", "Mo", "Mo", "Mo", "Mo", "Mo", "Mo", "Mo", "Mo", "Mo", "Mo", "Mo", "Mo", "Mo", "Mo", "Mo", "Mo", "Mo", "Mo", "Mo", "Mo", "Mo", "Mo", "Mo", "Mo", "Mo", "Mo", "Mo", "Mo", "Mo", "Mo", "Mo", "Mo", "Mo"], "cell": [[9.4533, 0.0, 0.0], [0.0, 9.964653, 0.0], [0.0, 0.0, 18.447028]], "positions": [[1.550732, 3.235837, 14.529359], [3.224779, 1.235755, 15.448032], [3.214949, 4.248886, 16.455294], [1.645239, 2.241797, 17.457103], [0.086605, 0.254002, 18.411679], [3.215228, 3.23824, 0.98872], [1.662365, 1.27376, 2.00703], [1.549179, 4.248622, 2.9131], [3.566785, 2.235301, 4.137435], [1.968191, 0.288201, 13.334998], [2.385651, 3.235837, 12.140636], [0.711604, 1.235755, 11.221963], [3.871238, 4.249206, 10.21672], [2.291144, 2.241797, 9.212892], [0.71352, 0.258154, 8.240096], [3.874375, 3.232071, 7.238374], [2.274018, 1.27376, 6.215937], [2.387204, 4.248622, 5.309867], [3.121915, 8.216154, 14.531298], [4.797956, 6.220926, 15.449281], [4.791837, 9.23017, 16.457605], [3.219578, 7.223236, 17.459604], [1.644519, 5.24338, 18.43623], [4.797901, 8.220155, 0.996336], [3.229609, 6.243987, 1.998342], [3.140342, 9.238017, 2.916845], [5.114863, 7.219416, 4.112666], [3.544672, 5.26796, 13.335719], [3.964549, 8.215302, 12.141471], [2.290155, 6.219555, 11.219719], [5.447448, 9.231888, 10.219955], [3.865598, 7.220099, 9.212035], [2.291864, 5.24338, 8.233765], [5.443159, 8.216443, 7.237301], [3.862671, 6.246229, 6.226115], [3.955045, 9.248961, 5.321421], [4.697225, 3.238713, 14.528798], [6.375803, 1.240932, 15.440102], [6.368042, 4.249906, 16.459629], [4.796926, 2.243853, 17.448834], [3.222863, 0.258154, 18.429899], [6.362334, 3.245759, 0.987441], [4.78804, 1.27986, 1.960226], [4.693319, 4.271338, 2.925466], [6.694841, 1.978367, 4.111484], [5.11754, 0.286652, 13.336062], [5.540543, 3.241386, 12.14773], [3.860422, 1.23939, 11.226295], [7.021641, 4.249906, 10.210366], [5.442732, 2.248052, 9.233963], [3.849778, 0.254002, 8.258316], [7.027348, 3.245759, 7.235526], [5.412407, 1.257336, 6.324402], [5.553994, 4.267388, 5.306278], [6.273652, 8.216292, 14.527966], [7.949631, 6.222623, 15.453649], [7.942235, 9.231888, 16.45004], [6.370861, 7.224315, 17.459364], [4.795174, 5.248826, 18.432066], [7.946524, 8.216443, 0.985666], [6.382866, 6.248941, 2.009011], [6.291623, 9.244485, 2.90472], [8.274819, 7.219416, 4.110301], [6.694841, 5.274293, 13.334998], [7.116031, 8.216292, 12.142029], [5.440052, 6.222623, 11.216346], [8.597846, 9.23017, 10.21239], [7.018822, 7.224315, 9.210631], [5.440927, 5.242445, 8.230097], [8.591782, 8.220155, 7.226631], [7.006816, 6.248941, 6.213956], [7.09806, 9.244485, 5.318247], [7.84914, 3.241386, 14.522265], [0.075961, 1.23939, 15.4437], [0.065145, 4.249206, 16.453275], [7.946951, 2.248052, 17.436032], [6.383221, 0.264267, 18.418336], [0.062007, 3.232071, 0.984593], [7.977275, 1.257336, 1.898565], [7.835689, 4.267388, 2.916689], [0.369597, 2.235301, 4.085532], [8.272143, 0.286652, 13.333933], [8.692458, 3.238713, 12.141197], [7.01388, 1.240932, 11.229893], [0.721434, 4.248886, 10.214701], [8.592757, 2.243853, 9.221161], [7.006461, 0.264267, 8.251659], [0.721155, 3.23824, 7.234247], [8.601642, 1.27986, 6.262741], [8.696364, 4.271338, 5.297501], [-0.028166, 8.215302, 14.528524], [1.646228, 6.219555, 15.450276], [1.640457, 9.228585, 16.450449], [0.070785, 7.220099, 17.45796], [7.948756, 5.242445, 18.439898], [1.643362, 8.223673, 0.990149], [0.073712, 6.246229, 1.996852], [-0.018662, 9.248961, 2.901546], [1.968191, 7.210892, 4.111484], [0.391711, 5.26796, 13.334276], [0.814468, 8.216154, 12.138697], [8.591726, 6.220926, 11.220714], [2.295926, 9.228585, 10.219546], [0.716805, 7.223236, 9.210391], [8.594509, 5.248826, 8.237929], [2.293021, 8.223673, 7.232818], [0.706773, 6.243987, 6.224625], [0.796041, 9.238017, 5.306122]]}}, {"cell": "Σ5(310) tilt boundary with one Au", "site": "in place of one Mo, 0.1 Å from site 2, with like sites only 2.54 Å apart, 13 neighbours at 2.60–3.42 Å and the next at 4.01", "energy_from_the_grain_eV": -0.851, "k_mesh": [4, 3, 2], "energy_eV": -544674.0975963123, "stress_GPa": [[3.355, -0.058, 0.1535], [-0.058, 1.9834, 0.1543], [0.1535, 0.1543, -0.089]], "total_site_moment_bohr_magnetons": 0.0, "start_made_by": "relaxation in the learned potential PET-OMat", "start_angstrom": {"symbols": ["Mo", "Mo", "Mo", "Mo", "Mo", "Mo", "Mo", "Mo", "Mo", "Mo", "Mo", "Mo", "Mo", "Mo", "Mo", "Mo", "Mo", "Mo", "Mo", "Mo", "Mo", "Mo", "Mo", "Mo", "Mo", "Mo", "Mo", "Mo", "Mo", "Mo", "Mo", "Mo", "Mo", "Mo", "Mo", "Mo", "Mo", "Mo", "Mo", "Mo", "Mo", "Mo", "Mo", "Mo", "Mo", "Mo", "Mo", "Mo", "Mo", "Mo", "Mo", "Mo", "Mo", "Mo", "Mo", "Mo", "Mo", "Mo", "Mo", "Mo", "Mo", "Au", "Mo", "Mo", "Mo", "Mo", "Mo", "Mo", "Mo", "Mo", "Mo", "Mo", "Mo", "Mo", "Mo", "Mo", "Mo", "Mo", "Mo", "Mo", "Mo", "Mo", "Mo", "Mo", "Mo", "Mo", "Mo", "Mo", "Mo", "Mo", "Mo", "Mo", "Mo", "Mo", "Mo", "Mo", "Mo", "Mo", "Mo", "Mo", "Mo", "Mo", "Mo", "Mo", "Mo", "Mo", "Mo", "Mo"], "cell": [[9.4533, 0.0, 0.0], [0.0, 9.964653, 0.0], [0.0, 0.0, 18.447028]], "positions": [[1.551861, 3.233673, 14.531003], [3.224166, 1.244497, 15.448251], [3.219393, 4.253831, 16.455176], [1.652054, 2.248938, 17.460964], [0.080871, 0.276878, 18.425758], [3.214366, 3.252248, 0.986305], [1.660899, 1.266975, 2.004543], [1.549556, 4.265123, 2.915755], [3.549778, 2.214939, 4.102742], [1.968488, 0.287268, 13.335797], [2.383675, 3.233235, 12.138691], [0.71325, 1.236211, 11.220807], [3.867632, 4.245267, 10.21566], [2.286417, 2.23608, 9.212628], [0.70958, 0.254933, 8.235736], [3.862309, 3.228924, 7.238336], [2.278488, 1.257283, 6.223507], [2.379775, 4.243222, 5.311232], [3.129391, 8.223337, 14.531681], [4.79856, 6.225323, 15.448088], [4.796466, 9.240717, 16.452435], [3.21201, 7.223219, 17.441355], [1.646193, 5.258545, 18.428858], [4.765929, 8.201206, 0.934089], [3.224619, 6.255008, 1.99215], [3.160684, 9.235173, 2.900415], [5.084327, 7.088123, 4.167753], [3.542879, 5.267757, 13.337805], [3.96241, 8.215739, 12.143146], [2.288592, 6.21975, 11.219235], [5.443871, 9.228398, 10.219825], [3.862113, 7.2198, 9.21891], [2.284964, 5.236842, 8.240956], [5.440455, 8.217819, 7.245173], [3.856667, 6.236999, 6.240538], [3.926191, 9.217382, 5.326329], [4.702863, 3.237351, 14.531588], [6.372283, 1.240446, 15.463904], [6.369105, 4.253001, 16.45665], [4.801591, 2.246478, 17.460629], [3.228715, 0.273499, 18.433937], [6.367819, 3.258185, 0.989066], [4.80058, 1.30258, 1.994409], [4.703545, 4.278922, 2.915865], [6.696628, 2.218248, 4.090348], [5.120845, 0.290708, 13.335757], [5.534582, 3.235075, 12.139269], [3.862518, 1.237486, 11.224219], [7.020827, 4.245214, 10.215454], [5.438216, 2.23726, 9.218277], [3.860382, 0.257401, 8.245504], [7.017919, 3.222276, 7.242362], [5.428167, 1.257864, 6.244217], [5.528904, 4.228527, 5.31275], [6.27741, 8.22422, 14.530285], [7.946101, 6.22561, 15.447513], [7.946264, 9.24542, 16.44415], [6.373995, 7.230555, 17.44863], [4.800104, 5.245594, 18.433952], [8.005667, 8.207196, 0.911547], [6.381291, 6.294556, 2.003846], [6.371992, 9.22656, 2.882374], [8.275494, 7.176218, 4.137794], [6.695077, 5.267505, 13.333295], [7.114127, 8.213502, 12.140326], [5.439448, 6.219332, 11.22393], [8.596262, 9.22545, 10.214649], [7.015478, 7.218023, 9.216215], [5.44026, 5.23819, 8.240388], [8.582047, 8.215503, 7.232102], [7.005904, 6.22609, 6.22856], [7.066148, 9.236489, 5.391748], [7.850621, 3.23688, 14.526874], [0.069191, 1.24508, 15.44459], [0.06668, 4.255432, 16.452074], [7.952208, 2.252525, 17.451413], [6.380333, 0.258453, 18.460631], [0.081119, 3.264957, 0.98162], [8.000982, 1.338397, 1.964251], [7.842905, 4.271442, 2.917739], [0.393457, 2.215504, 4.110764], [8.2714, 0.285196, 13.333813], [8.686725, 3.23056, 12.137483], [7.014563, 1.239088, 11.229695], [0.717771, 4.243975, 10.21176], [8.590483, 2.235152, 9.211557], [7.013983, 0.258287, 8.258362], [0.713927, 3.228224, 7.231939], [8.570626, 1.238648, 6.222763], [8.674726, 4.23779, 5.31039], [-0.024417, 8.221274, 14.530002], [1.647063, 6.224168, 15.433533], [1.646575, 9.240349, 16.458052], [0.082961, 7.227194, 17.4424], [7.944258, 5.246597, 18.433131], [1.655442, 8.234052, 0.994273], [0.074833, 6.262016, 1.991165], [-0.018158, 9.245587, 2.893862], [1.958163, 7.20374, 4.106447], [0.393503, 5.265045, 13.334582], [0.812003, 8.213614, 12.140438], [8.591965, 6.218245, 11.221467], [2.291776, 9.227079, 10.216896], [0.712102, 7.216756, 9.215951], [8.590111, 5.239907, 8.235972], [2.280734, 8.215063, 7.236758], [0.709283, 6.237911, 6.223796], [0.796436, 9.227428, 5.298529]]}, "relaxed_by_dft_angstrom": {"symbols": ["Mo", "Mo", "Mo", "Mo", "Mo", "Mo", "Mo", "Mo", "Mo", "Mo", "Mo", "Mo", "Mo", "Mo", "Mo", "Mo", "Mo", "Mo", "Mo", "Mo", "Mo", "Mo", "Mo", "Mo", "Mo", "Mo", "Mo", "Mo", "Mo", "Mo", "Mo", "Mo", "Mo", "Mo", "Mo", "Mo", "Mo", "Mo", "Mo", "Mo", "Mo", "Mo", "Mo", "Mo", "Mo", "Mo", "Mo", "Mo", "Mo", "Mo", "Mo", "Mo", "Mo", "Mo", "Mo", "Mo", "Mo", "Mo", "Mo", "Mo", "Mo", "Au", "Mo", "Mo", "Mo", "Mo", "Mo", "Mo", "Mo", "Mo", "Mo", "Mo", "Mo", "Mo", "Mo", "Mo", "Mo", "Mo", "Mo", "Mo", "Mo", "Mo", "Mo", "Mo", "Mo", "Mo", "Mo", "Mo", "Mo", "Mo", "Mo", "Mo", "Mo", "Mo", "Mo", "Mo", "Mo", "Mo", "Mo", "Mo", "Mo", "Mo", "Mo", "Mo", "Mo", "Mo", "Mo", "Mo"], "cell": [[9.4533, 0.0, 0.0], [0.0, 9.964653, 0.0], [0.0, 0.0, 18.447028]], "positions": [[1.549493, 3.238259, 14.534685], [3.222191, 1.248705, 15.448862], [3.212641, 4.256842, 16.451683], [1.644572, 2.251871, 17.462868], [0.075208, 0.279821, 18.426324], [3.206329, 3.259346, 0.985305], [1.660388, 1.262176, 2.005032], [1.549228, 4.265998, 2.914206], [3.542839, 2.215849, 4.099493], [1.965457, 0.292282, 13.3359], [2.387108, 3.234801, 12.141211], [0.713576, 1.235329, 11.218729], [3.871916, 4.243775, 10.216024], [2.292603, 2.235157, 9.213204], [0.717984, 0.255269, 8.233421], [3.869588, 3.223999, 7.235506], [2.280444, 1.261787, 6.220861], [2.383211, 4.246632, 5.305809], [3.12811, 8.229875, 14.531624], [4.796645, 6.227658, 15.4491], [4.790011, 9.245724, 16.447306], [3.206506, 7.228687, 17.43967], [1.63927, 5.261898, 18.429935], [4.758374, 8.209978, 0.938337], [3.22482, 6.26337, 1.980433], [3.160242, 9.23645, 2.901975], [5.096901, 7.04391, 4.182983], [3.539095, 5.273169, 13.3406], [3.971375, 8.213849, 12.148519], [2.288998, 6.217206, 11.216923], [5.449574, 9.228414, 10.22145], [3.871385, 7.221041, 9.218776], [2.287755, 5.238817, 8.24546], [5.45394, 8.217035, 7.240823], [3.85626, 6.230928, 6.250989], [3.947486, 9.213201, 5.30901], [4.697739, 3.241423, 14.526236], [6.37078, 1.244175, 15.468141], [6.362814, 4.258214, 16.450619], [4.793142, 2.247871, 17.459029], [3.218816, 0.274487, 18.433001], [6.355936, 3.266339, 0.990258], [4.806862, 1.296382, 1.99858], [4.702666, 4.290213, 2.918617], [6.685563, 2.180817, 4.082246], [5.119594, 0.296224, 13.333479], [5.537999, 3.237323, 12.138629], [3.863939, 1.235036, 11.220941], [7.025957, 4.243533, 10.214052], [5.445169, 2.236064, 9.21952], [3.865068, 0.256527, 8.240364], [7.024907, 3.22344, 7.24125], [5.423607, 1.259837, 6.245831], [5.53436, 4.212947, 5.309018], [6.271814, 8.226769, 14.524165], [7.943931, 6.228283, 15.44877], [7.939809, 9.248136, 16.439778], [6.367381, 7.235052, 17.445053], [4.792733, 5.248589, 18.432314], [7.988388, 8.211969, 0.915663], [6.381121, 6.305471, 1.993317], [6.378067, 9.218083, 2.90332], [8.272021, 7.168736, 4.145605], [6.694041, 5.268585, 13.329617], [7.12215, 8.215291, 12.145205], [5.440328, 6.218417, 11.220812], [8.603202, 9.221661, 10.215404], [7.021788, 7.217244, 9.217254], [5.443217, 5.236948, 8.241094], [8.594353, 8.218202, 7.229275], [7.002315, 6.220067, 6.235339], [7.08303, 9.231317, 5.409183], [7.843326, 3.239427, 14.521893], [0.071777, 1.250871, 15.445747], [0.060408, 4.257348, 16.449957], [7.945332, 2.256169, 17.449804], [6.370657, 0.265076, 18.461823], [0.07106, 3.264356, 0.984828], [7.993427, 1.321897, 1.953056], [7.831847, 4.261015, 2.919709], [0.385359, 2.222744, 4.108767], [8.27081, 0.292454, 13.333628], [8.690922, 3.229501, 12.13738], [7.016393, 1.238648, 11.23038], [0.722676, 4.243277, 10.21366], [8.595541, 2.232593, 9.212166], [7.021513, 0.261645, 8.263246], [0.721185, 3.227889, 7.230644], [8.572619, 1.242946, 6.215873], [8.672189, 4.235155, 5.305978], [-0.030957, 8.227198, 14.528881], [1.646431, 6.229156, 15.434352], [1.639099, 9.242718, 16.45584], [0.074293, 7.230488, 17.442009], [7.940411, 5.250909, 18.43404], [1.644819, 8.236821, 0.995581], [0.069331, 6.26217, 1.993666], [-0.041661, 9.238312, 2.908381], [1.971727, 7.188656, 4.113599], [0.391341, 5.26086, 13.331008], [0.820214, 8.212365, 12.144742], [8.593881, 6.215829, 11.220653], [2.298305, 9.225714, 10.221007], [0.720712, 7.215393, 9.218649], [8.593575, 5.23848, 8.237269], [2.288138, 8.217858, 7.235023], [0.713497, 6.237084, 6.224817], [0.827439, 9.227006, 5.290043]]}}, {"cell": "Σ5(310) tilt boundary with one Au", "site": "in place of one Mo, 0.1 Å from site 3, 13 neighbours at 2.72–3.21 Å and the next at 4.05", "energy_from_the_grain_eV": -0.641, "k_mesh": [4, 3, 2], "energy_eV": -544673.8885492468, "stress_GPa": [[3.2875, -0.0281, 0.0377], [-0.0281, 1.7987, 0.2008], [0.0377, 0.2008, -0.034]], "total_site_moment_bohr_magnetons": 0.0, "start_made_by": "relaxation in the learned potential PET-OMat", "start_angstrom": {"symbols": ["Mo", "Mo", "Mo", "Mo", "Mo", "Mo", "Mo", "Mo", "Mo", "Mo", "Mo", "Mo", "Mo", "Mo", "Mo", "Mo", "Mo", "Mo", "Mo", "Mo", "Mo", "Mo", "Mo", "Mo", "Mo", "Mo", "Mo", "Mo", "Mo", "Mo", "Mo", "Mo", "Mo", "Mo", "Mo", "Mo", "Mo", "Mo", "Mo", "Mo", "Mo", "Mo", "Au", "Mo", "Mo", "Mo", "Mo", "Mo", "Mo", "Mo", "Mo", "Mo", "Mo", "Mo", "Mo", "Mo", "Mo", "Mo", "Mo", "Mo", "Mo", "Mo", "Mo", "Mo", "Mo", "Mo", "Mo", "Mo", "Mo", "Mo", "Mo", "Mo", "Mo", "Mo", "Mo", "Mo", "Mo", "Mo", "Mo", "Mo", "Mo", "Mo", "Mo", "Mo", "Mo", "Mo", "Mo", "Mo", "Mo", "Mo", "Mo", "Mo", "Mo", "Mo", "Mo", "Mo", "Mo", "Mo", "Mo", "Mo", "Mo", "Mo", "Mo", "Mo", "Mo", "Mo", "Mo", "Mo"], "cell": [[9.4533, 0.0, 0.0], [0.0, 9.964653, 0.0], [0.0, 0.0, 18.447028]], "positions": [[1.55216, 3.239759, 14.528143], [3.219425, 1.2483, 15.447357], [3.215426, 4.264769, 16.444195], [1.641202, 2.253038, 17.450335], [0.069948, 0.275917, 18.441829], [3.178494, 3.299168, 0.941159], [1.667709, 1.277106, 1.989169], [1.550106, 4.251291, 2.906313], [3.519548, 2.19822, 4.227851], [1.970217, 0.286057, 13.336587], [2.387987, 3.230642, 12.13845], [0.715615, 1.235581, 11.22225], [3.873258, 4.243201, 10.215858], [2.292126, 2.234099, 9.2146], [0.712818, 0.251631, 8.242372], [3.870731, 3.22905, 7.241513], [2.284879, 1.255396, 6.239599], [2.38494, 4.232115, 5.3051], [3.128707, 8.224695, 14.533939], [4.793309, 6.229583, 15.443274], [4.790217, 9.240757, 16.451648], [3.221685, 7.234459, 17.461772], [1.634944, 5.270974, 18.424917], [4.782949, 8.247934, 0.997121], [3.234897, 6.247164, 2.00759], [3.071952, 9.214975, 2.947478], [5.12141, 7.174734, 4.10741], [3.545304, 5.26742, 13.331584], [3.964127, 8.213407, 12.139891], [2.292072, 6.216595, 11.220437], [5.449037, 9.225846, 10.215633], [3.869063, 7.216547, 9.216748], [2.294402, 5.234489, 8.238198], [5.449041, 8.207887, 7.24015], [3.867529, 6.232215, 6.240122], [3.951626, 9.200087, 5.324593], [4.704079, 3.236477, 14.538333], [6.369544, 1.248348, 15.441323], [6.367225, 4.264821, 16.437499], [4.797347, 2.246175, 17.473532], [3.201045, 0.259415, 18.413005], [6.413246, 3.308199, 0.923982], [4.841786, 1.340895, 2.022311], [4.708023, 4.209948, 2.881814], [6.729578, 2.238296, 4.169164], [5.119799, 0.287621, 13.333756], [5.538778, 3.231773, 12.138956], [3.867121, 1.235672, 11.22107], [7.022992, 4.243142, 10.213254], [5.444589, 2.234832, 9.210528], [3.86871, 0.251701, 8.24132], [7.019654, 3.232691, 7.233043], [5.437246, 1.251587, 6.228457], [5.532501, 4.250726, 5.297879], [6.276806, 8.223199, 14.530533], [7.944651, 6.230378, 15.442968], [7.95116, 9.234139, 16.446948], [6.369352, 7.23191, 17.456192], [4.793454, 5.27131, 18.425323], [7.937953, 8.225098, 0.994647], [6.372441, 6.254055, 1.99644], [6.268582, 9.185577, 2.951095], [8.278218, 7.184148, 4.112033], [6.69515, 5.26901, 13.330196], [7.115035, 8.214273, 12.138495], [5.442652, 6.218376, 11.219272], [8.598991, 9.226795, 10.211902], [7.020495, 7.217192, 9.213002], [5.445608, 5.233069, 8.237091], [8.598269, 8.208933, 7.234973], [7.019189, 6.236451, 6.228303], [7.1067, 9.216281, 5.301466], [7.852183, 3.24072, 14.526126], [0.068465, 1.245386, 15.450143], [0.06601, 4.259054, 16.452813], [7.951399, 2.252312, 17.446973], [6.404073, 0.245066, 18.385404], [0.066127, 3.244269, 0.985813], [7.915468, 1.269702, 1.988306], [7.850083, 4.246328, 2.903975], [0.394783, 2.209421, 4.10347], [8.270655, 0.287142, 13.3342], [8.689575, 3.231301, 12.135004], [7.017642, 1.236139, 11.219923], [0.720781, 4.242896, 10.213913], [8.593148, 2.235172, 9.211322], [7.018452, 0.255735, 8.235231], [0.714969, 3.229301, 7.2383], [8.592836, 1.255642, 6.224897], [8.694793, 4.247942, 5.302872], [-0.024828, 8.221082, 14.5229], [1.643498, 6.231465, 15.442544], [1.635913, 9.237375, 16.454212], [0.069766, 7.243063, 17.455608], [7.954157, 5.266815, 18.421269], [1.636577, 8.232039, 0.997083], [0.073357, 6.255138, 1.99664], [-0.035752, 9.254111, 2.912791], [1.963058, 7.174774, 4.121391], [0.393301, 5.267305, 13.332431], [0.813312, 8.212785, 12.138665], [8.593659, 6.218401, 11.219275], [2.297421, 9.225516, 10.215112], [0.717342, 7.21697, 9.215474], [8.595399, 5.23578, 8.235898], [2.291389, 8.207941, 7.240208], [0.71467, 6.238268, 6.238421], [0.803267, 9.218835, 5.308231]]}, "relaxed_by_dft_angstrom": {"symbols": ["Mo", "Mo", "Mo", "Mo", "Mo", "Mo", "Mo", "Mo", "Mo", "Mo", "Mo", "Mo", "Mo", "Mo", "Mo", "Mo", "Mo", "Mo", "Mo", "Mo", "Mo", "Mo", "Mo", "Mo", "Mo", "Mo", "Mo", "Mo", "Mo", "Mo", "Mo", "Mo", "Mo", "Mo", "Mo", "Mo", "Mo", "Mo", "Mo", "Mo", "Mo", "Mo", "Au", "Mo", "Mo", "Mo", "Mo", "Mo", "Mo", "Mo", "Mo", "Mo", "Mo", "Mo", "Mo", "Mo", "Mo", "Mo", "Mo", "Mo", "Mo", "Mo", "Mo", "Mo", "Mo", "Mo", "Mo", "Mo", "Mo", "Mo", "Mo", "Mo", "Mo", "Mo", "Mo", "Mo", "Mo", "Mo", "Mo", "Mo", "Mo", "Mo", "Mo", "Mo", "Mo", "Mo", "Mo", "Mo", "Mo", "Mo", "Mo", "Mo", "Mo", "Mo", "Mo", "Mo", "Mo", "Mo", "Mo", "Mo", "Mo", "Mo", "Mo", "Mo", "Mo", "Mo", "Mo", "Mo"], "cell": [[9.4533, 0.0, 0.0], [0.0, 9.964653, 0.0], [0.0, 0.0, 18.447028]], "positions": [[1.548918, 3.244756, 14.525884], [3.218574, 1.251295, 15.447088], [3.213763, 4.264278, 16.442554], [1.637615, 2.259561, 17.44673], [0.073025, 0.280475, 18.439994], [3.166508, 3.302878, 0.946525], [1.675851, 1.286506, 1.987445], [1.548499, 4.249333, 2.909635], [3.53213, 2.170156, 4.240305], [1.966867, 0.283985, 13.335553], [2.389487, 3.229966, 12.14068], [0.712607, 1.23464, 11.224497], [3.875156, 4.240694, 10.217006], [2.295665, 2.23129, 9.21402], [0.714527, 0.250206, 8.246347], [3.877163, 3.22661, 7.240143], [2.27561, 1.252165, 6.241045], [2.391605, 4.216325, 5.298201], [3.13079, 8.224837, 14.535046], [4.795236, 6.231658, 15.443524], [4.787308, 9.244495, 16.451739], [3.220257, 7.236197, 17.462908], [1.632092, 5.274469, 18.42306], [4.779631, 8.261031, 0.99912], [3.235364, 6.245516, 2.009006], [3.080374, 9.222505, 2.954164], [5.126015, 7.173129, 4.101908], [3.542658, 5.268488, 13.331016], [3.96509, 8.213878, 12.142611], [2.290949, 6.213952, 11.21871], [5.450028, 9.223579, 10.215744], [3.869888, 7.214614, 9.216159], [2.296149, 5.230729, 8.233725], [5.451394, 8.20415, 7.239755], [3.866041, 6.231046, 6.240126], [3.946908, 9.191768, 5.324311], [4.700447, 3.237233, 14.540795], [6.367137, 1.253491, 15.438433], [6.3639, 4.266186, 16.434425], [4.798626, 2.247451, 17.477582], [3.197121, 0.262194, 18.414428], [6.40224, 3.316687, 0.933686], [4.855785, 1.346532, 1.996987], [4.711194, 4.197806, 2.881746], [6.742323, 2.222417, 4.165965], [5.11729, 0.284789, 13.331467], [5.53914, 3.23184, 12.140024], [3.864525, 1.232097, 11.220435], [7.023871, 4.241294, 10.215119], [5.447924, 2.2337, 9.210681], [3.871138, 0.251497, 8.239082], [7.023422, 3.233374, 7.234071], [5.430879, 1.245891, 6.223242], [5.528977, 4.249781, 5.2996], [6.275623, 8.227051, 14.5321], [7.945042, 6.232774, 15.443716], [7.947043, 9.23685, 16.443782], [6.366401, 7.230016, 17.456883], [4.792578, 5.277511, 18.428584], [7.937372, 8.228958, 0.995894], [6.375011, 6.258542, 1.995994], [6.265896, 9.186514, 2.96572], [8.275476, 7.186821, 4.112088], [6.692138, 5.271987, 13.328415], [7.117318, 8.216338, 12.143695], [5.441338, 6.217296, 11.218468], [8.598902, 9.225256, 10.213936], [7.021874, 7.216952, 9.213795], [5.448425, 5.233093, 8.237293], [8.600549, 8.205787, 7.236624], [7.018101, 6.2328, 6.230003], [7.10468, 9.219605, 5.302923], [7.848327, 3.24453, 14.524594], [0.068684, 1.249065, 15.451236], [0.061081, 4.263434, 16.449816], [7.94857, 2.254946, 17.445107], [6.413872, 0.246064, 18.380085], [0.058079, 3.246708, 0.979499], [7.918027, 1.27384, 1.990223], [7.850018, 4.246351, 2.90741], [0.394827, 2.197377, 4.10049], [8.268279, 0.289979, 13.332051], [8.690754, 3.232627, 12.136303], [7.013921, 1.235, 11.220149], [0.721979, 4.242522, 10.216836], [8.59628, 2.235417, 9.213524], [7.020334, 0.256452, 8.23564], [0.720416, 3.232168, 7.239637], [8.590325, 1.256253, 6.23338], [8.706023, 4.239781, 5.300018], [-0.025155, 8.219646, 14.521452], [1.645256, 6.231542, 15.443651], [1.631316, 9.240103, 16.446183], [0.070464, 7.247751, 17.455583], [7.95087, 5.268964, 18.419817], [1.637821, 8.235259, 1.000017], [0.074394, 6.257537, 1.991256], [-0.032613, 9.247486, 2.911673], [1.961217, 7.179828, 4.121977], [0.389719, 5.274965, 13.332594], [0.814809, 8.211318, 12.142254], [8.591044, 6.216818, 11.216611], [2.297561, 9.223679, 10.214763], [0.716866, 7.215276, 9.216093], [8.597606, 5.235652, 8.233749], [2.292546, 8.205349, 7.240508], [0.715831, 6.237323, 6.234018], [0.794981, 9.218231, 5.309965]]}}, {"cell": "clean Σ5(210) tilt boundary", "k_mesh": [4, 5, 2], "energy_eV": -417259.3642981963, "stress_GPa": [[2.1112, -0.0, -0.0], [-0.0, 2.8849, 0.6803], [-0.0, 0.6803, 0.0646]], "total_site_moment_bohr_magnetons": 0.0, "start_made_by": "relaxation in the learned potential PET-OMat", "start_angstrom": {"symbols": ["Mo", "Mo", "Mo", "Mo", "Mo", "Mo", "Mo", "Mo", "Mo", "Mo", "Mo", "Mo", "Mo", "Mo", "Mo", "Mo", "Mo", "Mo", "Mo", "Mo", "Mo", "Mo", "Mo", "Mo", "Mo", "Mo", "Mo", "Mo", "Mo", "Mo", "Mo", "Mo", "Mo", "Mo", "Mo", "Mo", "Mo", "Mo", "Mo", "Mo", "Mo", "Mo", "Mo", "Mo", "Mo", "Mo", "Mo", "Mo", "Mo", "Mo", "Mo", "Mo", "Mo", "Mo", "Mo", "Mo", "Mo", "Mo", "Mo", "Mo", "Mo", "Mo", "Mo", "Mo", "Mo", "Mo", "Mo", "Mo", "Mo", "Mo", "Mo", "Mo", "Mo", "Mo", "Mo", "Mo", "Mo", "Mo", "Mo", "Mo", "Mo", "Mo", "Mo", "Mo"], "cell": [[9.4533, 0.0, 0.0], [0.0, 7.046074, -0.0], [0.0, -3.053299, 20.233088]], "positions": [[2.997783, 3.640136, 15.778866], [1.420515, 1.489416, 16.31053], [2.972782, -0.55738, 17.06934], [1.408091, 4.330616, 17.81642], [2.986838, 2.212335, 18.487894], [1.411616, 0.116367, 19.184777], [2.984653, -1.9943, 19.892651], [1.409103, 5.977842, 0.371061], [2.987166, 3.867176, 1.078935], [1.411288, 1.771207, 1.775817], [2.983641, -0.347074, 2.447291], [1.397232, 4.540922, 3.194372], [2.996065, 2.494126, 3.953182], [1.422233, 0.343406, 4.484846], [1.345103, -1.209489, 15.034734], [1.476311, 3.193314, 13.77445], [9.368434, 0.974636, 13.608447], [1.586668, -1.137845, 12.573951], [9.403434, 3.758377, 11.776877], [1.529087, 1.619054, 11.233586], [9.423526, -0.430827, 10.546249], [1.545776, 4.414369, 9.717463], [9.406837, 2.364488, 9.030125], [1.525684, 0.225165, 8.486834], [0.011118, 5.121387, 7.689761], [1.490684, 3.008906, 6.655264], [9.354061, 0.790228, 6.489261], [2.920653, 5.193031, 5.228978], [6.148883, 3.640136, 15.778866], [4.571615, 1.489416, 16.31053], [6.123882, -0.55738, 17.06934], [4.559191, 4.330616, 17.81642], [6.137938, 2.212335, 18.487894], [4.562716, 0.116367, 19.184777], [6.135753, -1.9943, 19.892651], [4.560203, 5.977842, 0.371061], [6.138266, 3.867176, 1.078935], [4.562388, 1.771207, 1.775817], [6.134741, -0.347074, 2.447291], [4.548332, 4.540922, 3.194372], [6.147165, 2.494126, 3.953182], [4.573333, 0.343406, 4.484846], [4.496203, -1.209489, 15.034734], [4.627411, 3.193314, 13.77445], [3.066234, 0.974636, 13.608447], [4.737768, -1.137845, 12.573951], [3.101234, 3.758377, 11.776877], [4.680187, 1.619054, 11.233586], [3.121326, -0.430827, 10.546249], [4.696876, 4.414369, 9.717463], [3.104637, 2.364488, 9.030125], [4.676784, 0.225165, 8.486834], [3.162218, 5.121387, 7.689761], [4.641784, 3.008906, 6.655264], [3.051861, 0.790228, 6.489261], [6.071753, 5.193031, 5.228978], [9.299983, 3.640136, 15.778866], [7.722715, 1.489416, 16.31053], [9.274982, -0.55738, 17.06934], [7.710291, 4.330616, 17.81642], [9.289038, 2.212335, 18.487894], [7.713816, 0.116367, 19.184777], [9.286853, -1.9943, 19.892651], [7.711303, 5.977842, 0.371061], [9.289366, 3.867176, 1.078935], [7.713488, 1.771207, 1.775817], [9.285841, -0.347074, 2.447291], [7.699432, 4.540922, 3.194372], [9.298265, 2.494126, 3.953182], [7.724433, 0.343406, 4.484846], [7.647303, -1.209489, 15.034734], [7.778511, 3.193314, 13.77445], [6.217334, 0.974636, 13.608447], [7.888868, -1.137845, 12.573951], [6.252334, 3.758377, 11.776877], [7.831287, 1.619054, 11.233586], [6.272426, -0.430827, 10.546249], [7.847976, 4.414369, 9.717463], [6.255737, 2.364488, 9.030125], [7.827884, 0.225165, 8.486834], [6.313318, 5.121387, 7.689761], [7.792884, 3.008906, 6.655264], [6.202961, 0.790228, 6.489261], [9.222853, 5.193031, 5.228978]]}, "relaxed_by_dft_angstrom": {"symbols": ["Mo", "Mo", "Mo", "Mo", "Mo", "Mo", "Mo", "Mo", "Mo", "Mo", "Mo", "Mo", "Mo", "Mo", "Mo", "Mo", "Mo", "Mo", "Mo", "Mo", "Mo", "Mo", "Mo", "Mo", "Mo", "Mo", "Mo", "Mo", "Mo", "Mo", "Mo", "Mo", "Mo", "Mo", "Mo", "Mo", "Mo", "Mo", "Mo", "Mo", "Mo", "Mo", "Mo", "Mo", "Mo", "Mo", "Mo", "Mo", "Mo", "Mo", "Mo", "Mo", "Mo", "Mo", "Mo", "Mo", "Mo", "Mo", "Mo", "Mo", "Mo", "Mo", "Mo", "Mo", "Mo", "Mo", "Mo", "Mo", "Mo", "Mo", "Mo", "Mo", "Mo", "Mo", "Mo", "Mo", "Mo", "Mo", "Mo", "Mo", "Mo", "Mo", "Mo", "Mo"], "cell": [[9.4533, 0.0, 0.0], [0.0, 7.046074, 0.0], [0.0, -3.053299, 20.233088]], "positions": [[2.954539, 3.603822, 15.80185], [1.395892, 1.450351, 16.31299], [2.915157, -0.58458, 17.067866], [1.364966, 4.325785, 17.814678], [2.950247, 2.198098, 18.488725], [1.375812, 0.106427, 19.184645], [2.944017, -1.994581, 19.902513], [1.368467, 5.978123, 0.361198], [2.951362, 3.877115, 1.079066], [1.374697, 1.785444, 1.774987], [2.940516, -0.342243, 2.449033], [1.339607, 4.568123, 3.195846], [2.971442, 2.533191, 3.950722], [1.378989, 0.37972, 4.461862], [1.226199, -1.214053, 15.004457], [1.498674, 3.257589, 13.785637], [9.393061, 1.011698, 13.588055], [1.709827, -1.13447, 12.574357], [9.481789, 3.753177, 11.771745], [1.596245, 1.622353, 11.228971], [9.508416, -0.436899, 10.548384], [1.630666, 4.420441, 9.715327], [9.473995, 2.361189, 9.034741], [1.604039, 0.230365, 8.491966], [0.134277, 5.118012, 7.689355], [1.515311, 2.971844, 6.675657], [9.376424, 0.725953, 6.478075], [2.801749, 5.197595, 5.259254], [6.105639, 3.603822, 15.80185], [4.546992, 1.450351, 16.31299], [6.066257, -0.58458, 17.067866], [4.516066, 4.325785, 17.814678], [6.101347, 2.198098, 18.488725], [4.526912, 0.106427, 19.184645], [6.095117, -1.994581, 19.902513], [4.519567, 5.978123, 0.361198], [6.102462, 3.877115, 1.079066], [4.525797, 1.785444, 1.774987], [6.091616, -0.342243, 2.449033], [4.490707, 4.568123, 3.195846], [6.122542, 2.533191, 3.950722], [4.530089, 0.37972, 4.461862], [4.377299, -1.214053, 15.004457], [4.649774, 3.257589, 13.785637], [3.090861, 1.011698, 13.588055], [4.860927, -1.13447, 12.574357], [3.179589, 3.753177, 11.771745], [4.747345, 1.622353, 11.228971], [3.206216, -0.436899, 10.548384], [4.781766, 4.420441, 9.715327], [3.171795, 2.361189, 9.034741], [4.755139, 0.230365, 8.491966], [3.285377, 5.118012, 7.689355], [4.666411, 2.971844, 6.675657], [3.074224, 0.725953, 6.478075], [5.952849, 5.197595, 5.259254], [9.256739, 3.603822, 15.80185], [7.698092, 1.450351, 16.31299], [9.217357, -0.58458, 17.067866], [7.667166, 4.325785, 17.814678], [9.252447, 2.198098, 18.488725], [7.678012, 0.106427, 19.184645], [9.246217, -1.994581, 19.902513], [7.670667, 5.978123, 0.361198], [9.253562, 3.877115, 1.079066], [7.676897, 1.785444, 1.774987], [9.242716, -0.342243, 2.449033], [7.641807, 4.568123, 3.195846], [9.273642, 2.533191, 3.950722], [7.681189, 0.37972, 4.461862], [7.528399, -1.214053, 15.004457], [7.800874, 3.257589, 13.785637], [6.241961, 1.011698, 13.588055], [8.012027, -1.13447, 12.574357], [6.330689, 3.753177, 11.771745], [7.898445, 1.622353, 11.228971], [6.357316, -0.436899, 10.548384], [7.932866, 4.420441, 9.715327], [6.322895, 2.361189, 9.034741], [7.906239, 0.230365, 8.491966], [6.436477, 5.118012, 7.689355], [7.817511, 2.971844, 6.675657], [6.225324, 0.725953, 6.478075], [9.103949, 5.197595, 5.259254]]}}, {"cell": "Σ5(210) tilt boundary with one Au", "site": "in place of one Mo, 0.2 Å from site 1, 12 neighbours at 2.62–3.18 Å and the next at 4.20", "energy_from_the_grain_eV": -1.589, "k_mesh": [4, 5, 2], "energy_eV": -425455.49960552517, "stress_GPa": [[1.965, 0.0438, -0.1239], [0.0438, 2.4602, 0.2334], [-0.1239, 0.2334, -0.1548]], "total_site_moment_bohr_magnetons": 0.0, "start_made_by": "relaxation in the learned potential PET-OMat", "start_angstrom": {"symbols": ["Mo", "Mo", "Mo", "Mo", "Mo", "Mo", "Mo", "Mo", "Mo", "Mo", "Mo", "Mo", "Mo", "Mo", "Mo", "Mo", "Mo", "Mo", "Mo", "Mo", "Mo", "Mo", "Mo", "Mo", "Mo", "Mo", "Au", "Mo", "Mo", "Mo", "Mo", "Mo", "Mo", "Mo", "Mo", "Mo", "Mo", "Mo", "Mo", "Mo", "Mo", "Mo", "Mo", "Mo", "Mo", "Mo", "Mo", "Mo", "Mo", "Mo", "Mo", "Mo", "Mo", "Mo", "Mo", "Mo", "Mo", "Mo", "Mo", "Mo", "Mo", "Mo", "Mo", "Mo", "Mo", "Mo", "Mo", "Mo", "Mo", "Mo", "Mo", "Mo", "Mo", "Mo", "Mo", "Mo", "Mo", "Mo", "Mo", "Mo", "Mo", "Mo", "Mo", "Mo"], "cell": [[9.4533, 0.0, 0.0], [0.0, 7.046074, 0.0], [0.0, -3.053299, 20.233088]], "positions": [[2.948827, 3.581283, 15.817632], [1.387775, 1.426087, 16.315853], [2.896031, -0.612197, 17.080821], [1.349691, 4.298326, 17.824991], [2.935752, 2.16856, 18.494952], [1.358468, 0.078453, 19.18865], [2.92488, -2.026238, 19.909108], [1.347138, 5.94139, 0.370806], [2.927882, 3.843856, 1.079724], [1.352424, 1.750332, 1.772436], [2.928411, -0.382869, 2.440447], [1.308739, 4.522935, 3.214484], [2.940074, 2.487563, 3.937423], [1.38821, 0.326531, 4.418712], [1.197159, -1.223039, 15.005912], [1.515146, 3.265346, 13.797377], [9.415382, 1.020288, 13.600571], [1.755323, -1.124154, 12.586132], [9.518672, 3.755863, 11.773674], [1.629227, 1.639489, 11.244189], [9.551474, -0.414261, 10.567991], [1.670784, 4.438048, 9.725761], [9.515349, 2.389845, 8.98991], [1.666951, 0.258768, 8.557302], [0.20753, 5.208656, 7.737244], [1.540265, 3.200774, 6.695293], [9.372423, 0.876187, 6.49137], [2.756961, 5.202573, 5.259111], [6.100732, 3.583292, 15.817449], [4.539243, 1.425661, 16.31858], [6.049469, -0.611197, 17.079682], [4.502182, 4.300182, 17.82179], [6.085262, 2.168556, 18.495238], [4.511363, 0.075954, 19.191583], [6.076523, -2.027871, 19.905703], [4.498717, 5.942258, 0.361779], [6.081737, 3.844516, 1.081065], [4.503488, 1.750137, 1.778068], [6.054489, -0.381931, 2.444869], [4.464101, 4.533772, 3.201637], [6.095404, 2.503843, 3.937321], [4.511037, 0.360056, 4.499692], [4.345882, -1.224657, 15.010482], [4.666778, 3.256056, 13.796615], [3.113201, 1.016843, 13.60537], [4.912237, -1.127383, 12.599307], [3.213853, 3.766269, 11.788189], [4.782233, 1.632629, 11.244004], [3.263429, -0.427689, 10.568342], [4.828672, 4.435312, 9.732089], [3.211519, 2.387329, 9.051738], [4.79171, 0.258578, 8.481098], [3.357874, 5.179985, 7.710505], [4.678982, 2.996638, 6.718565], [3.065231, 0.81248, 6.490174], [5.88636, 5.22856, 5.281031], [9.251463, 3.582812, 15.818396], [7.691488, 1.427394, 16.317309], [9.199527, -0.611968, 17.077658], [7.653143, 4.300042, 17.824764], [9.23659, 2.165872, 18.498013], [7.662763, 0.078257, 19.191469], [9.228141, -2.025771, 19.907977], [7.651214, 5.944599, 0.370668], [9.230182, 3.839592, 1.098805], [7.655804, 1.753178, 1.774784], [9.222191, -0.369633, 2.455818], [7.618693, 4.531829, 3.220016], [9.24809, 2.49598, 3.985148], [7.628816, 0.338956, 4.416995], [7.497109, -1.219898, 15.005668], [7.818609, 3.26554, 13.798978], [6.264522, 1.018409, 13.610373], [8.064929, -1.133254, 12.586373], [6.366279, 3.758193, 11.784895], [7.938065, 1.633398, 11.251478], [6.387909, -0.430696, 10.578028], [7.983777, 4.424542, 9.726863], [6.372035, 2.371676, 9.041905], [7.915424, 0.237833, 8.573364], [6.506466, 5.163549, 7.72381], [7.777932, 3.213156, 6.256857], [6.257889, 0.810224, 6.489124], [9.053513, 5.254026, 5.262427]]}, "relaxed_by_dft_angstrom": {"symbols": ["Mo", "Mo", "Mo", "Mo", "Mo", "Mo", "Mo", "Mo", "Mo", "Mo", "Mo", "Mo", "Mo", "Mo", "Mo", "Mo", "Mo", "Mo", "Mo", "Mo", "Mo", "Mo", "Mo", "Mo", "Mo", "Mo", "Au", "Mo", "Mo", "Mo", "Mo", "Mo", "Mo", "Mo", "Mo", "Mo", "Mo", "Mo", "Mo", "Mo", "Mo", "Mo", "Mo", "Mo", "Mo", "Mo", "Mo", "Mo", "Mo", "Mo", "Mo", "Mo", "Mo", "Mo", "Mo", "Mo", "Mo", "Mo", "Mo", "Mo", "Mo", "Mo", "Mo", "Mo", "Mo", "Mo", "Mo", "Mo", "Mo", "Mo", "Mo", "Mo", "Mo", "Mo", "Mo", "Mo", "Mo", "Mo", "Mo", "Mo", "Mo", "Mo", "Mo", "Mo"], "cell": [[9.4533, 0.0, 0.0], [0.0, 7.046074, 0.0], [0.0, -3.053299, 20.233088]], "positions": [[2.953759, 3.574378, 15.818621], [1.387766, 1.420317, 16.314275], [2.897844, -0.61669, 17.078285], [1.351327, 4.289215, 17.827791], [2.934747, 2.159689, 18.494872], [1.35857, 0.069244, 19.1862], [2.924023, -2.038517, 19.904129], [1.348796, 5.929659, 0.375144], [2.925957, 3.829137, 1.079655], [1.351833, 1.732042, 1.771841], [2.930065, -0.395155, 2.443845], [1.31821, 4.497119, 3.221944], [2.933473, 2.456797, 3.926338], [1.405334, 0.300843, 4.44018], [1.209363, -1.237082, 15.007069], [1.518827, 3.254853, 13.794341], [9.404021, 1.020174, 13.586666], [1.723627, -1.106553, 12.581582], [9.513845, 3.777409, 11.769763], [1.623262, 1.654648, 11.23223], [9.543776, -0.396911, 10.551187], [1.669354, 4.449925, 9.723941], [9.516813, 2.411892, 8.993056], [1.663719, 0.277062, 8.525743], [0.196302, 5.225682, 7.722417], [1.547282, 3.200141, 6.680571], [9.371595, 0.943635, 6.49769], [2.788162, 5.187193, 5.256019], [6.107427, 3.5785, 15.821122], [4.540952, 1.423243, 16.316163], [6.053396, -0.615131, 17.075687], [4.504014, 4.293205, 17.825588], [6.0856, 2.160648, 18.495842], [4.510774, 0.06853, 19.187462], [6.074862, -2.039241, 19.904779], [4.500364, 5.929684, 0.368378], [6.079125, 3.830843, 1.079956], [4.504651, 1.735165, 1.77385], [6.065394, -0.392084, 2.449982], [4.478984, 4.509131, 3.209049], [6.088271, 2.471319, 3.934967], [4.517803, 0.326796, 4.49199], [4.366401, -1.237126, 15.009669], [4.674063, 3.254951, 13.798007], [3.105563, 1.01539, 13.599347], [4.885655, -1.113818, 12.596462], [3.211011, 3.793342, 11.799337], [4.779245, 1.650619, 11.253155], [3.248507, -0.40607, 10.571321], [4.822715, 4.448098, 9.737089], [3.213103, 2.410882, 9.061082], [4.778693, 0.272208, 8.500916], [3.338963, 5.206956, 7.718254], [4.689327, 3.043971, 6.725801], [3.093485, 0.864488, 6.497034], [5.922575, 5.227542, 5.264719], [9.256819, 3.576517, 15.820935], [7.691961, 1.421302, 16.316648], [9.201751, -0.617298, 17.073628], [7.655158, 4.291818, 17.82903], [9.235467, 2.15668, 18.501283], [7.662651, 0.068023, 19.193957], [9.226993, -2.035125, 19.907139], [7.653409, 5.933311, 0.377292], [9.22916, 3.825641, 1.104688], [7.655995, 1.733984, 1.783516], [9.228185, -0.379667, 2.467679], [7.63246, 4.509279, 3.224077], [9.242157, 2.458506, 3.978888], [7.635695, 0.316907, 4.460957], [7.516138, -1.232391, 15.003812], [7.829564, 3.25824, 13.801253], [6.256506, 1.026808, 13.618848], [8.038905, -1.118527, 12.574396], [6.366877, 3.782477, 11.792695], [7.935626, 1.649773, 11.249836], [6.38067, -0.407553, 10.577944], [7.980211, 4.433183, 9.710405], [6.367394, 2.388469, 9.047966], [7.897165, 0.263557, 8.558195], [6.481608, 5.187064, 7.720061], [7.761965, 3.214849, 6.239891], [6.218213, 0.838077, 6.499973], [9.08994, 5.248321, 5.250409]]}}, {"cell": "Σ5(210) tilt boundary with one Au", "site": "in place of one Mo, 0.2 Å from site 4, 12 neighbours at 2.60–3.25 Å and the next at 3.87", "energy_from_the_grain_eV": -1.576, "k_mesh": [4, 5, 2], "energy_eV": -425455.46951612766, "stress_GPa": [[1.9086, -0.0128, 0.3539], [-0.0128, 2.6419, 0.0861], [0.3539, 0.0861, -1.1014]], "total_site_moment_bohr_magnetons": 0.0, "start_made_by": "relaxation in the learned potential PET-OMat", "start_angstrom": {"symbols": ["Mo", "Mo", "Mo", "Mo", "Mo", "Mo", "Mo", "Mo", "Mo", "Mo", "Mo", "Mo", "Mo", "Mo", "Mo", "Mo", "Mo", "Mo", "Mo", "Mo", "Mo", "Mo", "Mo", "Mo", "Au", "Mo", "Mo", "Mo", "Mo", "Mo", "Mo", "Mo", "Mo", "Mo", "Mo", "Mo", "Mo", "Mo", "Mo", "Mo", "Mo", "Mo", "Mo", "Mo", "Mo", "Mo", "Mo", "Mo", "Mo", "Mo", "Mo", "Mo", "Mo", "Mo", "Mo", "Mo", "Mo", "Mo", "Mo", "Mo", "Mo", "Mo", "Mo", "Mo", "Mo", "Mo", "Mo", "Mo", "Mo", "Mo", "Mo", "Mo", "Mo", "Mo", "Mo", "Mo", "Mo", "Mo", "Mo", "Mo", "Mo", "Mo", "Mo", "Mo"], "cell": [[9.4533, 0.0, 0.0], [0.0, 7.046074, 0.0], [0.0, -3.053299, 20.233088]], "positions": [[2.99089, 3.580088, 15.824317], [1.433798, 1.424489, 16.318959], [2.97539, -0.618925, 17.088505], [1.414143, 4.289099, 17.831247], [2.996495, 2.158235, 18.495401], [1.422205, 0.064635, 19.193001], [2.993725, -2.042173, 19.912844], [1.417859, 5.926478, 0.37002], [2.999037, 3.827937, 1.078383], [1.421916, 1.728589, 1.77787], [2.989356, -0.394344, 2.453513], [1.399176, 4.514615, 3.209831], [3.00977, 2.466959, 3.933437], [1.415023, 0.305782, 4.483893], [1.339885, -1.21913, 15.026783], [1.478527, 3.29307, 13.807146], [9.36039, 1.040912, 13.571373], [1.575764, -1.079196, 12.595959], [9.414082, 3.80776, 11.80549], [1.517228, 1.679969, 11.247188], [9.420615, -0.375715, 10.558884], [1.576976, 4.46959, 9.807687], [9.402858, 2.465175, 9.025229], [1.5504, 0.337078, 8.52383], [0.005618, 5.143161, 7.740612], [1.495052, 3.000854, 6.243515], [9.358094, 0.782129, 6.491137], [2.949038, 5.173032, 5.26604], [6.140705, 3.580088, 15.824317], [4.584474, 1.424268, 16.321771], [6.127444, -0.618925, 17.088505], [4.565925, 4.290231, 17.830574], [6.148459, 2.158235, 18.495401], [4.573268, 0.067232, 19.195465], [6.14311, -2.042173, 19.912844], [4.568418, 5.92744, 0.366462], [6.147498, 3.827937, 1.078383], [4.572477, 1.729904, 1.775509], [6.142493, -0.394344, 2.453513], [4.551417, 4.514038, 3.191757], [6.159178, 2.466959, 3.933437], [4.565798, 0.324454, 4.481554], [4.490074, -1.220133, 15.0308], [4.631444, 3.278637, 13.812193], [3.057817, 1.04496, 13.609035], [4.732268, -1.08048, 12.593347], [3.119887, 3.806162, 11.812985], [4.676208, 1.680952, 11.241439], [3.122907, -0.368706, 10.57154], [4.693965, 4.49159, 9.74396], [3.101881, 2.439025, 9.047895], [4.687432, 0.283614, 8.502122], [3.131189, 5.193615, 7.745886], [4.63374, 3.076227, 6.810305], [3.056808, 0.780713, 6.487534], [6.031109, 5.173032, 5.26604], [9.292448, 3.579537, 15.827477], [7.73515, 1.424489, 16.318959], [9.278067, -0.617595, 17.087508], [7.717707, 4.289099, 17.831247], [9.299127, 2.155594, 18.496981], [7.72433, 0.064635, 19.193001], [9.295068, -2.042591, 19.904627], [7.718976, 5.926478, 0.37002], [9.299918, 3.82562, 1.081683], [7.723038, 1.728589, 1.77787], [9.292575, -0.39304, 2.446515], [7.703657, 4.514615, 3.209831], [9.311124, 2.4524, 3.922572], [7.716573, 0.305782, 4.483893], [7.640262, -1.21913, 15.026783], [7.78436, 3.29307, 13.807146], [6.209663, 1.04496, 13.609035], [7.888772, -1.079196, 12.595959], [6.254976, 3.806162, 11.812985], [7.835187, 1.679969, 11.247188], [6.265022, -0.368706, 10.57154], [7.810953, 4.46959, 9.807687], [6.250534, 2.439025, 9.047895], [7.824464, 0.337078, 8.52383], [6.333347, 5.193615, 7.745886], [7.772428, 3.000854, 6.243515], [6.20608, 0.780713, 6.487534], [9.216724, 5.198114, 5.171907]]}, "relaxed_by_dft_angstrom": {"symbols": ["Mo", "Mo", "Mo", "Mo", "Mo", "Mo", "Mo", "Mo", "Mo", "Mo", "Mo", "Mo", "Mo", "Mo", "Mo", "Mo", "Mo", "Mo", "Mo", "Mo", "Mo", "Mo", "Mo", "Mo", "Au", "Mo", "Mo", "Mo", "Mo", "Mo", "Mo", "Mo", "Mo", "Mo", "Mo", "Mo", "Mo", "Mo", "Mo", "Mo", "Mo", "Mo", "Mo", "Mo", "Mo", "Mo", "Mo", "Mo", "Mo", "Mo", "Mo", "Mo", "Mo", "Mo", "Mo", "Mo", "Mo", "Mo", "Mo", "Mo", "Mo", "Mo", "Mo", "Mo", "Mo", "Mo", "Mo", "Mo", "Mo", "Mo", "Mo", "Mo", "Mo", "Mo", "Mo", "Mo", "Mo", "Mo", "Mo", "Mo", "Mo", "Mo", "Mo", "Mo"], "cell": [[9.4533, 0.0, 0.0], [0.0, 7.046074, 0.0], [0.0, -3.053299, 20.233088]], "positions": [[2.9712, 3.559848, 15.826812], [1.416149, 1.409389, 16.318204], [2.927916, -0.636663, 17.086729], [1.383918, 4.275203, 17.83403], [2.970779, 2.14027, 18.495355], [1.399264, 0.048753, 19.189647], [2.969611, -2.057233, 19.906345], [1.395404, 5.911611, 0.370447], [2.975416, 3.809045, 1.083115], [1.398163, 1.707352, 1.773786], [2.976757, -0.404534, 2.452123], [1.384459, 4.493093, 3.205475], [2.981329, 2.422488, 3.930016], [1.409824, 0.275242, 4.496361], [1.235652, -1.232097, 15.017478], [1.504798, 3.284565, 13.810098], [9.381081, 1.035071, 13.542893], [1.654388, -1.064937, 12.585798], [9.453348, 3.83868, 11.814544], [1.561397, 1.701557, 11.235233], [9.473232, -0.364711, 10.545309], [1.626313, 4.484132, 9.789079], [9.444927, 2.490295, 9.047212], [1.56223, 0.327789, 8.502816], [-0.019557, 5.15207, 7.734669], [1.488953, 3.051726, 6.186508], [9.370168, 0.89893, 6.494974], [2.939225, 5.165506, 5.233507], [6.12215, 3.569805, 15.821994], [4.562082, 1.411282, 16.316473], [6.079308, -0.63383, 17.085696], [4.535158, 4.275016, 17.835816], [6.122074, 2.143001, 18.492078], [4.550137, 0.053617, 19.191151], [6.115324, -2.060085, 19.9096], [4.546538, 5.908048, 0.375252], [6.119156, 3.807657, 1.079193], [4.553012, 1.7109, 1.775368], [6.124564, -0.411915, 2.462597], [4.549119, 4.487012, 3.208861], [6.139552, 2.426063, 3.934262], [4.560549, 0.295209, 4.497203], [4.385985, -1.230924, 15.031485], [4.649561, 3.266236, 13.818982], [3.077225, 1.044132, 13.605338], [4.81441, -1.065151, 12.604039], [3.158378, 3.834285, 11.818317], [4.719976, 1.695296, 11.251378], [3.172406, -0.345232, 10.576658], [4.741409, 4.513577, 9.764106], [3.139262, 2.466288, 9.045617], [4.719376, 0.302092, 8.51492], [3.233631, 5.2371, 7.752123], [4.651995, 3.10768, 6.822725], [3.059409, 0.844463, 6.505728], [6.025978, 5.169383, 5.282897], [9.276101, 3.559385, 15.83052], [7.713312, 1.413651, 16.318441], [9.233512, -0.631078, 17.08792], [7.686748, 4.275662, 17.833445], [9.272083, 2.14101, 18.499846], [7.69859, 0.049929, 19.191879], [9.268145, -2.057329, 19.895274], [7.694108, 5.910906, 0.373498], [9.273423, 3.80581, 1.079571], [7.699588, 1.706702, 1.778007], [9.276257, -0.400055, 2.434769], [7.705185, 4.491501, 3.21378], [9.289891, 2.424724, 3.909162], [7.71951, 0.263894, 4.497945], [7.555067, -1.223707, 15.025602], [7.804681, 3.289594, 13.817352], [6.226092, 1.050119, 13.630638], [7.965199, -1.069089, 12.5892], [6.294459, 3.830021, 11.824516], [7.884132, 1.701556, 11.25342], [6.311511, -0.342942, 10.586759], [7.856095, 4.485001, 9.82413], [6.282837, 2.461294, 9.054354], [7.852082, 0.353928, 8.527064], [6.37055, 5.231907, 7.773902], [7.74865, 3.067305, 6.169619], [6.210441, 0.817437, 6.501474], [9.248918, 5.223857, 5.147239]]}}, {"cell": "Σ5(210) tilt boundary with one Au", "site": "in place of one Mo, 0.2 Å from site 3, 12 neighbours at 2.60–3.31 Å and the next at 3.86", "energy_from_the_grain_eV": -1.555, "k_mesh": [4, 5, 2], "energy_eV": -425455.4592948733, "stress_GPa": [[1.8625, 0.0529, 0.3934], [0.0529, 2.8242, 0.4245], [0.3934, 0.4245, -0.6646]], "total_site_moment_bohr_magnetons": 0.0, "start_made_by": "relaxation in the learned potential PET-OMat", "start_angstrom": {"symbols": ["Mo", "Mo", "Mo", "Mo", "Mo", "Mo", "Mo", "Mo", "Mo", "Mo", "Mo", "Mo", "Mo", "Mo", "Mo", "Mo", "Mo", "Mo", "Mo", "Mo", "Mo", "Mo", "Mo", "Mo", "Mo", "Mo", "Mo", "Mo", "Mo", "Mo", "Mo", "Mo", "Mo", "Mo", "Mo", "Mo", "Mo", "Mo", "Mo", "Mo", "Mo", "Mo", "Mo", "Mo", "Mo", "Mo", "Mo", "Mo", "Mo", "Mo", "Mo", "Mo", "Mo", "Mo", "Mo", "Au", "Mo", "Mo", "Mo", "Mo", "Mo", "Mo", "Mo", "Mo", "Mo", "Mo", "Mo", "Mo", "Mo", "Mo", "Mo", "Mo", "Mo", "Mo", "Mo", "Mo", "Mo", "Mo", "Mo", "Mo", "Mo", "Mo", "Mo", "Mo"], "cell": [[9.4533, 0.0, 0.0], [0.0, 7.046074, 0.0], [0.0, -3.053299, 20.233088]], "positions": [[2.972888, 3.602041, 15.807713], [1.415034, 1.447627, 16.311501], [2.946252, -0.586868, 17.071628], [1.392629, 4.319127, 17.817045], [2.977761, 2.193497, 18.487703], [1.404054, 0.101137, 19.177722], [2.974109, -1.998656, 19.898778], [1.399214, 5.975549, 0.363932], [2.969347, 3.869149, 1.064238], [1.405001, 1.779049, 1.777299], [2.969068, -0.34048, 2.445787], [1.382271, 4.567711, 3.208078], [2.996394, 2.538108, 3.946037], [1.404636, 0.370793, 4.475811], [1.282765, -1.220805, 15.01425], [1.488456, 3.25552, 13.791948], [9.375165, 1.005823, 13.593183], [1.640444, -1.133992, 12.581856], [9.448001, 3.752886, 11.789167], [1.554653, 1.622918, 11.239768], [9.458337, -0.434824, 10.556269], [1.576492, 4.421001, 9.733326], [9.433208, 2.359454, 9.048371], [1.563473, 0.236427, 8.493635], [0.073092, 5.11964, 7.696137], [1.495004, 3.010711, 6.672696], [9.363483, 0.749172, 6.485195], [2.90222, 5.222889, 5.238869], [6.123419, 3.601735, 15.80463], [4.566122, 1.447623, 16.316269], [6.098382, -0.588317, 17.072168], [4.543832, 4.322841, 17.815027], [6.128467, 2.196021, 18.487083], [4.555485, 0.102805, 19.185405], [6.123996, -2.002221, 19.909245], [4.549462, 5.978742, 0.354264], [6.13021, 3.874328, 1.067126], [4.559629, 1.779297, 1.775584], [6.124778, -0.349803, 2.45711], [4.504578, 4.558024, 3.133473], [6.14773, 2.560724, 3.948045], [4.551166, 0.401097, 4.45636], [4.434066, -1.218897, 15.015671], [4.636459, 3.252351, 13.796433], [3.072099, 1.005722, 13.594844], [4.787937, -1.136081, 12.581346], [3.137379, 3.753955, 11.789627], [4.705262, 1.624925, 11.242469], [3.154873, -0.433115, 10.559669], [4.732493, 4.427079, 9.735976], [3.128257, 2.359664, 9.050096], [4.712659, 0.230453, 8.503305], [3.182365, 5.122533, 7.711706], [4.65245, 2.957512, 6.735584], [3.07403, 0.751188, 6.484677], [6.056621, 5.15486, 5.260604], [9.2742, 3.602296, 15.8073], [7.717143, 1.447615, 16.315492], [9.250143, -0.586825, 17.070307], [7.694492, 4.323389, 17.813942], [9.279695, 2.193473, 18.487091], [7.705392, 0.10295, 19.184384], [9.274545, -1.998482, 19.897833], [7.701125, 5.979679, 0.351109], [9.293511, 3.869014, 1.063013], [7.702722, 1.779599, 1.7731], [9.280899, -0.340029, 2.443319], [7.713936, 4.559576, 3.121665], [9.304556, 2.538589, 3.944789], [7.715078, 0.410025, 4.454836], [7.581807, -1.21856, 15.013272], [7.7931, 3.252867, 13.795965], [6.223334, 1.011903, 13.619553], [7.949237, -1.136188, 12.578921], [6.293221, 3.753824, 11.797135], [7.858749, 1.624685, 11.241053], [6.307331, -0.429097, 10.578856], [7.876413, 4.425111, 9.732608], [6.281427, 2.35143, 9.06192], [7.865442, 0.22539, 8.501006], [6.345747, 5.158963, 7.83104], [7.795121, 2.960174, 6.733603], [6.21459, 0.751866, 6.481128], [9.150565, 5.221568, 5.231779]]}, "relaxed_by_dft_angstrom": {"symbols": ["Mo", "Mo", "Mo", "Mo", "Mo", "Mo", "Mo", "Mo", "Mo", "Mo", "Mo", "Mo", "Mo", "Mo", "Mo", "Mo", "Mo", "Mo", "Mo", "Mo", "Mo", "Mo", "Mo", "Mo", "Mo", "Mo", "Mo", "Mo", "Mo", "Mo", "Mo", "Mo", "Mo", "Mo", "Mo", "Mo", "Mo", "Mo", "Mo", "Mo", "Mo", "Mo", "Mo", "Mo", "Mo", "Mo", "Mo", "Mo", "Mo", "Mo", "Mo", "Mo", "Mo", "Mo", "Mo", "Au", "Mo", "Mo", "Mo", "Mo", "Mo", "Mo", "Mo", "Mo", "Mo", "Mo", "Mo", "Mo", "Mo", "Mo", "Mo", "Mo", "Mo", "Mo", "Mo", "Mo", "Mo", "Mo", "Mo", "Mo", "Mo", "Mo", "Mo", "Mo"], "cell": [[9.4533, 0.0, 0.0], [0.0, 7.046074, 0.0], [0.0, -3.053299, 20.233088]], "positions": [[2.95743, 3.599683, 15.810386], [1.397664, 1.444745, 16.308825], [2.918211, -0.591353, 17.073465], [1.36921, 4.313377, 17.818474], [2.957595, 2.18571, 18.489458], [1.386764, 0.093502, 19.178223], [2.954955, -2.009961, 19.898802], [1.383144, 5.968585, 0.358833], [2.954997, 3.856226, 1.066753], [1.390805, 1.7633, 1.775916], [2.96243, -0.353997, 2.454059], [1.379675, 4.55719, 3.188677], [2.983948, 2.52606, 3.957975], [1.398096, 0.357688, 4.471575], [1.237899, -1.223363, 15.011417], [1.495657, 3.255454, 13.786334], [9.384072, 1.009834, 13.593226], [1.690099, -1.12661, 12.582005], [9.47424, 3.763812, 11.781698], [1.579982, 1.6309, 11.240127], [9.489636, -0.425531, 10.5501], [1.599069, 4.431161, 9.729651], [9.45883, 2.36768, 9.039088], [1.577998, 0.243931, 8.48886], [0.087197, 5.129728, 7.668255], [1.515095, 3.010732, 6.688392], [9.363629, 0.770672, 6.486835], [2.839236, 5.222601, 5.241324], [6.108226, 3.601019, 15.804404], [4.545875, 1.445873, 16.315261], [6.068809, -0.591306, 17.064466], [4.519425, 4.31571, 17.818736], [6.105566, 2.189578, 18.483239], [4.537095, 0.091499, 19.188205], [6.105737, -2.009648, 19.909327], [4.532027, 5.965375, 0.360203], [6.111423, 3.865157, 1.063898], [4.545056, 1.757497, 1.788786], [6.116515, -0.370154, 2.464122], [4.501672, 4.532656, 3.154996], [6.130661, 2.53133, 3.926591], [4.567229, 0.333093, 4.485059], [4.376362, -1.222018, 15.015993], [4.641269, 3.254071, 13.797843], [3.079989, 1.015213, 13.595569], [4.841311, -1.12282, 12.595589], [3.161914, 3.765862, 11.78288], [4.731617, 1.632976, 11.247715], [3.183478, -0.418325, 10.560398], [4.761444, 4.440397, 9.736633], [3.152968, 2.366785, 9.043874], [4.731976, 0.243839, 8.503324], [3.196893, 5.142859, 7.716745], [4.676581, 2.999943, 6.746242], [3.085123, 0.791639, 6.476269], [6.15093, 5.12909, 5.23867], [9.259462, 3.601858, 15.805875], [7.698275, 1.446011, 16.313081], [9.220513, -0.589349, 17.064024], [7.670164, 4.318288, 17.813528], [9.258862, 2.186008, 18.484632], [7.684223, 0.09422, 19.181784], [9.257528, -2.004668, 19.889726], [7.6817, 5.970612, 0.346891], [9.272398, 3.857932, 1.059986], [7.684603, 1.761865, 1.771667], [9.272136, -0.347154, 2.435572], [7.71274, 4.536192, 3.103703], [9.294308, 2.522343, 3.943106], [7.718205, 0.366312, 4.463183], [7.538878, -1.223446, 15.009711], [7.799486, 3.248036, 13.796436], [6.229513, 1.020035, 13.650411], [8.001377, -1.129715, 12.581718], [6.316698, 3.760946, 11.795427], [7.888822, 1.628201, 11.246287], [6.337977, -0.412506, 10.59744], [7.896589, 4.43283, 9.728763], [6.303638, 2.373106, 9.065479], [7.870757, 0.230322, 8.506332], [6.333555, 5.206675, 7.835712], [7.822396, 3.007383, 6.764064], [6.216078, 0.856883, 6.476118], [9.185565, 5.206283, 5.203332]]}}], "run_times": ["r²SCAN equation of state in the DFT code (1 atoms): 13 s on 16 vCPUs (Intel Xeon).", "vibrations with the learned potential PET-OMat (128 atoms): 84 s on 16 vCPUs (AMD EPYC).", "search for sites, and vibrations, with the learned potential PET-OMat, 4 runs (84 to 128 atoms): 93 to 258 s each on 16 vCPUs (AMD EPYC).", "r²SCAN relaxation, 10 runs (84 to 128 atoms): 46 to 536 s each on 16 vCPUs (AMD EPYC, Intel Xeon).", "search for the boundary's structure with the learned potential PET-OMat, 3 runs (84 to 108 atoms): 34 to 50 s each on 16 vCPUs (AMD EPYC).", "r²SCAN relaxation, 4 runs (96 atoms): 144 to 927 s each on 60 vCPUs (AMD EPYC)."]}